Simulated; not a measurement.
{"series": "On fluorides and fluorinated surfaces, a metal atom takes 3 C₂H₅ in exchange for the surface's halide", "what_changes": "the surface", "about": "These values are gathered from the members' own records, and the series may have further members that aren't given here. A pair of members is compared in the methods that have both. The methods disagree on it if two put it in opposite orders, each by more than any stated margin, and it's otherwise too close to tell if one is within that margin. Signs are counted likewise. A percentage is null where the mean size is within the margin. Agreement between methods doesn't show that they're right.", "quantities": [{"quantity": "the energy to take up the last ligand from its acid, in eV", "methods_and_checks": ["A model of a step in thermal atomic layer etching. Materials and reagents are varied systematically, so this pair needn't be a known or workable etch. Each value is the energy of its equation's right side less the left, so a large positive one is a very unfavourable step. What isn't in square brackets is a gas. Each gas is the one written molecule, though some would condense or form dimers, as those of Al and Ga do strongly. Plane-wave PAW DFT, with no zero-point terms. Learned potentials proposed the structures, r²SCAN+rVV10 converged them, and any other method is a single point on those. RPBE has no dispersion term, so can put a state that dispersion binds, as it does a large adsorbed molecule, far too high. This sort missed our check against the temperatures at which chlorosilanes and TiCl₄ begin to etch fluoride powders, which tests only an order. Over 17 cases, the energy of an atom's whole removal from one flat face in r²SCAN+rVV10 put 28 of 38 like pairs (74%) in the measured order, where the mark was 75% and chance gives 50%. Those cases rest on seven slabs, and no other ligand or sort of surface was tested. With two or more ligands on the atom, one search alone can miss a far lower form. "], "members": [{"member": "GaF₃(01-12) at its fivefold site", "note": "No reliable value was found."}, {"member": "GaF₃(01-12) at its sixfold site", "note": "No reliable value was found."}, {"member": "GaF₃(01-12) with one added GaF₃ unit", "note": "[Ga with 2 C₂H₅] + C₂H₆ → [Ga with 3 C₂H₅] + HF. With 2 C₂H₅, the Ga atom has moved 2.1 Å from its site. With 3 C₂H₅, the Ga atom has moved 2.2 Å from its site, and is already partly removed. With 3 C₂H₅, a ligand is mainly bonded to a neighbouring Ga atom. By a learned potential, the surface with 3 C₂H₅ on its Ga atom and 3 F fewer is metastable by about 1.4 eV.", "r²SCAN+rVV10": 1.88, "ωB97M-V": 1.8}, {"member": "HfF₄(-111)", "note": "[Hf with 2 C₂H₅] + C₂H₆ → [Hf with 3 C₂H₅] + HF. With 2 C₂H₅, a form with a ligand on a neighbouring atom may lie lower. With 3 C₂H₅, a form with a ligand on a neighbouring atom may lie lower. This slab ends otherwise than ZrF₄'s of the same face, with two terminal F on the site for one, so their difference isn't the element's.", "r²SCAN+rVV10": 3.01, "HSE06-D3(BJ)": 2.83, "rev-vdW-DF2": 2.89, "RPBE": 3.12, "ωB97M-V": 3.0}, {"member": "HfF₄(100)", "note": "[Hf with 2 C₂H₅] + C₂H₆ → [Hf with 3 C₂H₅] + HF. With 2 C₂H₅, a form with a ligand on a neighbouring atom may lie lower. With 3 C₂H₅, a form with a ligand on a neighbouring atom may lie lower.", "r²SCAN+rVV10": 3.15, "HSE06-D3(BJ)": 2.97, "rev-vdW-DF2": 3.01}, {"member": "HfF₄(100) with one added HfF₄ unit", "note": "[Hf with 2 C₂H₅] + C₂H₆ → [Hf with 3 C₂H₅] + HF. It starts from a rebuilt surface, 0.09 eV below the prepared one in r²SCAN+rVV10, in which the Hf atom has 6 F as neighbours. HSE06-D3(BJ), rev-vdW-DF2 and above all RPBE put the prepared surface below the rebuilt one, which shifts their values wherever only one side is rebuilt. With 2 C₂H₅, a form with a ligand on a neighbouring atom may lie lower. With 3 C₂H₅, a form with a ligand on a neighbouring atom may lie lower. With 3 C₂H₅, a ligand is mainly bonded to a neighbouring Hf atom.", "r²SCAN+rVV10": 2.69, "HSE06-D3(BJ)": 2.49, "rev-vdW-DF2": 2.58, "ωB97M-V": 2.66}, {"member": "InF₃(01-12)", "note": "[In with 2 C₂H₅] + C₂H₆ → [In with 3 C₂H₅] + HF. With 2 C₂H₅, 1 of the surface's own F has gone to a new site, and that state's energy includes this, on which the methods can differ much. With 2 C₂H₅, a ligand is mainly bonded to a neighbouring In atom. With 3 C₂H₅, the In atom has moved 3.3 Å from its site, and is already partly removed. With 3 C₂H₅, a ligand is mainly bonded to a neighbouring In atom. By a learned potential, the surface with 2 C₂H₅ on its In atom and 2 F fewer is metastable by about 1.5 eV.", "r²SCAN+rVV10": 2.23, "HSE06-D3(BJ)": 2.11, "rev-vdW-DF2": 2.08, "RPBE": 2.67, "ωB97M-V": 2.06}, {"member": "LaF₃(0001)", "note": "[La with 2 C₂H₅] + C₂H₆ → [La with 3 C₂H₅] + HF. With 3 C₂H₅, a ligand is mainly bonded to a neighbouring La atom. By a learned potential, the surface with 3 C₂H₅ on its La atom and 3 F fewer is metastable by about 0.4 eV.", "r²SCAN+rVV10": 3.65, "HSE06-D3(BJ)": 3.44, "rev-vdW-DF2": 3.55, "RPBE": 3.94, "ωB97M-V": 3.62}, {"member": "ScF₃(100) at its fivefold site", "note": "[Sc with 2 C₂H₅] + C₂H₆ → [Sc with 3 C₂H₅] + HF. With 2 C₂H₅, a form with a ligand on a neighbouring atom may lie lower. With 3 C₂H₅, a form with a ligand on a neighbouring atom may lie lower. Its own record lists a doubt.", "r²SCAN+rVV10": 3.17, "HSE06-D3(BJ)": 3.18, "rev-vdW-DF2": 3.18, "RPBE": 3.77, "ωB97M-V": 3.2}, {"member": "SnF₄(001)", "note": "[Sn with 2 C₂H₅] + C₂H₆ → [Sn with 3 C₂H₅] + HF. With 3 C₂H₅, 1 C₂H₅ lies under the surface, and no way there was calculated. So that state's energy isn't that of binding on top. With 3 C₂H₅, a ligand is mainly bonded to a neighbouring Sn atom. By a learned potential, the surface with 3 C₂H₅ on its Sn atom and 3 F fewer is metastable by about 1.7 eV.", "r²SCAN+rVV10": 2.03, "HSE06-D3(BJ)": 1.49, "rev-vdW-DF2": 1.23, "ωB97M-V": 1.83}, {"member": "YF₃(010)", "note": "One of its states wasn't found as a sound minimum, though it may have one."}, {"member": "amorphous AlF₃", "note": "No reliable value was found."}, {"member": "amorphous AlOF", "note": "[Al with 2 C₂H₅] + C₂H₆ → [Al with 3 C₂H₅] + HF. It starts from a rebuilt surface, 0.21 eV below the prepared one in r²SCAN+rVV10, in which the Al atom has 4 F and 2 O as neighbours. An O and an F have also traded sites about 5 Å from that atom, which gives 0.05 eV of that gain. With 2 C₂H₅, 1 of the surface's own O has changed site. That state's energy includes this, on which the methods can differ much. With 3 C₂H₅, 1 of the surface's own O has changed site. That state's energy includes this, on which the methods can differ much. With 3 C₂H₅, the Al atom has moved 3.2 Å from its place in the rebuilt surface, and is already partly removed. By a learned potential, the surface with 3 C₂H₅ on its Al atom and 3 F fewer is metastable by about 1.7 eV. Its own record lists a doubt.", "r²SCAN+rVV10": 3.9, "HSE06-D3(BJ)": 3.52, "rev-vdW-DF2": 3.31, "RPBE": 2.56, "ωB97M-V": 3.77}, {"member": "amorphous Al₂O₃ with 7.2 F per nm²", "note": "[Al with 2 C₂H₅] + C₂H₆ → [Al with 3 C₂H₅] + HF. With 2 C₂H₅, the Al atom has moved 2.7 Å from its site. With 3 C₂H₅, the Al atom has moved 2.3 Å from its site. With 3 C₂H₅, a ligand is mainly bonded to a neighbouring Al atom. By a learned potential, the surface with 3 C₂H₅ on its Al atom and 3 F fewer is metastable by about 1.0 eV. The whole face can rebuild to a lower form. Its own record lists a doubt.", "r²SCAN+rVV10": 2.97, "HSE06-D3(BJ)": 2.73, "rev-vdW-DF2": 2.77, "ωB97M-V": 2.85}, {"member": "amorphous GaF₃", "note": "[Ga with 2 C₂H₅] + C₂H₆ → [Ga with 3 C₂H₅] + HF. With 2 C₂H₅, the Ga atom has moved 3.4 Å from its site, and is already partly removed. With 3 C₂H₅, the Ga atom has moved 2.3 Å from its site, and is already partly removed. With 3 C₂H₅, a ligand is mainly bonded to a neighbouring Ga atom. By a learned potential, the surface with 3 C₂H₅ on its Ga atom and 3 F fewer is metastable by about 0.6 eV. Its own record lists a doubt.", "r²SCAN+rVV10": 1.85, "HSE06-D3(BJ)": 1.49, "rev-vdW-DF2": 1.46, "RPBE": 1.39, "ωB97M-V": 1.73}, {"member": "amorphous HfF₄", "note": "[Hf with 2 C₂H₅] + C₂H₆ → [Hf with 3 C₂H₅] + HF. With 2 C₂H₅, a form with a ligand on a neighbouring atom may lie lower. With 3 C₂H₅, a form with a ligand on a neighbouring atom may lie lower. Its own record lists a doubt.", "r²SCAN+rVV10": 2.95, "rev-vdW-DF2": 2.92, "RPBE": 3.52}, {"member": "amorphous HfOF₂", "note": "[Hf with 2 C₂H₅] + C₂H₆ → [Hf with 3 C₂H₅] + HF. It starts from a rebuilt surface, 0.24 eV below the prepared one in r²SCAN+rVV10, in which the Hf atom has moved 2.1 Å and has 6 F and 1 O as neighbours. With 2 C₂H₅, a form with a ligand on a neighbouring atom may lie lower. With 2 C₂H₅, 1 of the surface's own F has gone to a new site, and that state's energy includes this, on which the methods can differ much. With 3 C₂H₅, a form with a ligand on a neighbouring atom may lie lower. With 3 C₂H₅, 1 of the surface's own F has gone to a new site, and that state's energy includes this, on which the methods can differ much. Its own record lists a doubt.", "r²SCAN+rVV10": 2.68, "HSE06-D3(BJ)": 2.5, "rev-vdW-DF2": 2.6, "ωB97M-V": 2.65}, {"member": "amorphous HfO₂ with 6.7 F per nm²", "note": "[Hf with 2 C₂H₅] + C₂H₆ → [Hf with 3 C₂H₅] + HF. It starts from a rebuilt surface, 0.21 eV below the prepared one in r²SCAN+rVV10, in which the Hf atom has 5 F and 1 O as neighbours. An O and an F beside that atom have traded sites. With 2 C₂H₅, 1 of the surface's own O has changed site. That state's energy includes this, on which the methods can differ much. With 3 C₂H₅, a ligand is mainly bonded to a neighbouring Hf atom. By a learned potential, the surface with 3 C₂H₅ on its Hf atom and 3 F fewer is metastable by about 0.5 eV. The whole face can rebuild to a lower form. Its own record lists a doubt.", "r²SCAN+rVV10": 2.73, "HSE06-D3(BJ)": 2.46, "rev-vdW-DF2": 2.66, "RPBE": 2.95, "ωB97M-V": 2.64}, {"member": "amorphous ZrF₄", "note": "[Zr with 2 C₂H₅] + C₂H₆ → [Zr with 3 C₂H₅] + HF. With 2 C₂H₅, a form with a ligand on a neighbouring atom may lie lower. With 3 C₂H₅, a form with a ligand on a neighbouring atom may lie lower. Its own record lists a doubt.", "HSE06-D3(BJ)": 2.73, "rev-vdW-DF2": 2.79, "RPBE": 3.44, "ωB97M-V": 2.85}, {"member": "fluorinated bixbyite In₂O₃(111), with 3.4 F per nm²", "note": "No reliable value was found."}, {"member": "fluorinated monoclinic HfO₂(-111), with 18.3 F per nm²", "note": "[Hf with 2 C₂H₅] + C₂H₆ → [Hf with 3 C₂H₅] + HF. It starts from a rebuilt surface, 1.19 eV below the prepared one in r²SCAN+rVV10, in which the Hf atom has already come out onto the surface, 6.3 Å from its site, and has 6 F as neighbours. An O and an F have also traded sites 8 Å from that atom, which gives 0.2 eV of that gain. With 2 C₂H₅, a form with a ligand on a neighbouring atom may lie lower. With 2 C₂H₅, 1 of the surface's own O has changed site. That state's energy includes this, on which the methods can differ much. With 2 C₂H₅, the Hf atom has moved 6.4 Å from its place in the rebuilt surface. With 3 C₂H₅, a form with a ligand on a neighbouring atom may lie lower. With 3 C₂H₅, 1 of the surface's own O has changed site. That state's energy includes this, on which the methods can differ much. With 3 C₂H₅, the Hf atom has moved 6.4 Å from its place in the rebuilt surface. The whole face can rebuild to a lower form. Its own record lists a doubt.", "r²SCAN+rVV10": 2.65, "HSE06-D3(BJ)": 2.43, "rev-vdW-DF2": 2.54, "RPBE": 3.04, "ωB97M-V": 2.57}, {"member": "fluorinated monoclinic ZrO₂(-111), with 18.0 F per nm²", "note": "[Zr with 2 C₂H₅] + C₂H₆ → [Zr with 3 C₂H₅] + HF. It starts from a rebuilt surface, 0.85 eV below the prepared one in r²SCAN+rVV10, in which the Zr atom has already come out onto the surface, 6.4 Å from its site, and has 6 F as neighbours. An O and an F have also traded sites 8 Å from that atom, which gives 0.2 eV of that gain. With 2 C₂H₅, a form with a ligand on a neighbouring atom may lie lower. With 2 C₂H₅, 1 of the surface's own O has changed site. That state's energy includes this, on which the methods can differ much. With 2 C₂H₅, the Zr atom has moved 6.5 Å from its place in the rebuilt surface. With 3 C₂H₅, a form with a ligand on a neighbouring atom may lie lower. With 3 C₂H₅, 1 of the surface's own O has changed site. That state's energy includes this, on which the methods can differ much. With 3 C₂H₅, the Zr atom has moved 6.4 Å from its place in the rebuilt surface. The whole face can rebuild to a lower form. Its own record lists a doubt.", "r²SCAN+rVV10": 2.68, "HSE06-D3(BJ)": 2.47, "rev-vdW-DF2": 2.58, "ωB97M-V": 2.63}, {"member": "fluorinated rutile SnO₂(110), with 9.3 F per nm²", "note": "[Sn with 2 C₂H₅] + C₂H₆ → [Sn with 3 C₂H₅] + HF. With 2 C₂H₅, 2 of the surface's own O have changed site. That state's energy includes this, on which the methods can differ much. With 2 C₂H₅, the Sn atom has moved 2.8 Å from its site, and is already partly removed. With 3 C₂H₅, 2 of the surface's own O have changed site. That state's energy includes this, on which the methods can differ much. With 3 C₂H₅, the Sn atom has moved 5.2 Å from its site, and is already partly removed. By a learned potential, the surface with 2 C₂H₅ on its Sn atom and 2 F fewer is metastable by about 3.0 eV. Its own record lists a doubt.", "HSE06-D3(BJ)": 1.73, "rev-vdW-DF2": 1.72, "ωB97M-V": 1.9}, {"member": "fluorinated α-Al₂O₃(0001), with 10.2 F per nm²", "note": "[Al with 2 C₂H₅] + C₂H₆ → [Al with 3 C₂H₅] + HF. It starts from a rebuilt surface, 0.97 eV below the prepared one in r²SCAN+rVV10, in which the Al atom has moved 5.5 Å and has 3 F and 3 O as neighbours. With 2 C₂H₅, the Al atom has moved 2.1 Å from its place in the rebuilt surface. With 3 C₂H₅, the Al atom has moved 2.2 Å from its place in the rebuilt surface. By a learned potential, the surface with 3 C₂H₅ on its Al atom and 3 F fewer is metastable by about 1.8 eV. Its own record lists a doubt.", "r²SCAN+rVV10": 2.5, "HSE06-D3(BJ)": 2.29, "rev-vdW-DF2": 2.36, "RPBE": 2.74, "ωB97M-V": 2.4}, {"member": "fluorinated α-Al₂O₃(0001), with 15.3 F per nm²", "note": "[Al with 2 C₂H₅] + C₂H₆ → [Al with 3 C₂H₅] + HF. With 3 C₂H₅, the Al atom has moved 3.6 Å from its site, and is already partly removed. Its own record lists a doubt.", "r²SCAN+rVV10": 3.32, "HSE06-D3(BJ)": 3.11, "rev-vdW-DF2": 2.75, "RPBE": 1.83, "ωB97M-V": 3.14}, {"member": "fluorinated β-Ga₂O₃(010), with 11.6 F per nm²", "note": "One of its states wasn't found as a sound minimum, though it may have one."}, {"member": "α-AlF₃(01-12) at its fivefold site", "note": "No reliable value was found."}, {"member": "α-AlF₃(01-12) at its sixfold site", "note": "No reliable value was found."}, {"member": "α-AlF₃(01-12) with one added AlF₃ unit", "note": "[Al with 2 C₂H₅] + C₂H₆ → [Al with 3 C₂H₅] + HF. With 2 C₂H₅, the Al atom has moved 2.3 Å from its site. With 3 C₂H₅, the Al atom has moved 2.3 Å from its site, and is already partly removed. By DFT, the surface with 3 C₂H₅ on its Al atom and 3 F fewer is metastable by about 0.8 eV.", "r²SCAN+rVV10": 3.04, "HSE06-D3(BJ)": 2.83, "rev-vdW-DF2": 2.85, "RPBE": 3.06, "ωB97M-V": 2.95}, {"member": "α-AlF₃(11-20)", "note": "[Al with 2 C₂H₅] + C₂H₆ → [Al with 3 C₂H₅] + HF. By a learned potential, the surface with 3 C₂H₅ on its Al atom and 3 F fewer is metastable by about 1.8 eV.", "r²SCAN+rVV10": 2.71, "HSE06-D3(BJ)": 2.56, "rev-vdW-DF2": 2.58, "ωB97M-V": 2.62}, {"member": "β-ZrF₄(-111)", "note": "[Zr with 2 C₂H₅] + C₂H₆ → [Zr with 3 C₂H₅] + HF. With 2 C₂H₅, a form with a ligand on a neighbouring atom may lie lower. With 3 C₂H₅, a form with a ligand on a neighbouring atom may lie lower.", "r²SCAN+rVV10": 2.94, "HSE06-D3(BJ)": 2.86, "rev-vdW-DF2": 2.89, "ωB97M-V": 2.87}, {"member": "β-ZrF₄(100)", "note": "[Zr with 2 C₂H₅] + C₂H₆ → [Zr with 3 C₂H₅] + HF. With 2 C₂H₅, a form with a ligand on a neighbouring atom may lie lower. With 3 C₂H₅, a form with a ligand on a neighbouring atom may lie lower.", "r²SCAN+rVV10": 3.25, "rev-vdW-DF2": 3.12, "ωB97M-V": 3.2}, {"member": "β-ZrF₄(100) with one added ZrF₄ unit", "note": "[Zr with 2 C₂H₅] + C₂H₆ → [Zr with 3 C₂H₅] + HF. It starts from a rebuilt surface, 0.06 eV below the prepared one in r²SCAN+rVV10, in which the Zr atom has 6 F as neighbours. HSE06-D3(BJ), rev-vdW-DF2 and above all RPBE put the prepared surface below the rebuilt one, which shifts their values wherever only one side is rebuilt. With 2 C₂H₅, a form with a ligand on a neighbouring atom may lie lower. With 3 C₂H₅, a form with a ligand on a neighbouring atom may lie lower. With 3 C₂H₅, a ligand is mainly bonded to a neighbouring Zr atom.", "r²SCAN+rVV10": 2.68, "HSE06-D3(BJ)": 2.47, "rev-vdW-DF2": 2.58, "ωB97M-V": 2.66}]}, {"quantity": "the energy for the atom to leave with its ligands, in eV", "methods_and_checks": ["A model of a step in thermal atomic layer etching. Materials and reagents are varied systematically, so this pair needn't be a known or workable etch. Each value is the energy of its equation's right side less the left, so a large positive one is a very unfavourable step. What isn't in square brackets is a gas. Each gas is the one written molecule, though some would condense or form dimers, as those of Al and Ga do strongly. Plane-wave PAW DFT, with no zero-point terms. Learned potentials proposed the structures, r²SCAN+rVV10 converged them, and any other method is a single point on those. RPBE has no dispersion term, so can put a state that dispersion binds, as it does a large adsorbed molecule, far too high. This sort missed our check against the temperatures at which chlorosilanes and TiCl₄ begin to etch fluoride powders, which tests only an order. Over 17 cases, the energy of an atom's whole removal from one flat face in r²SCAN+rVV10 put 28 of 38 like pairs (74%) in the measured order, where the mark was 75% and chance gives 50%. Those cases rest on seven slabs, and no other ligand or sort of surface was tested. With two or more ligands on the atom, one search alone can miss a far lower form. "], "members": [{"member": "GaF₃(01-12) at its fivefold site", "note": "No reliable value was found."}, {"member": "GaF₃(01-12) at its sixfold site", "note": "No reliable value was found."}, {"member": "GaF₃(01-12) with one added GaF₃ unit", "note": "[Ga with 3 C₂H₅] → [vacancy] + Ga(C₂H₅)₃. With 3 C₂H₅, the Ga atom has moved 2.2 Å from its site, and is already partly removed. With 3 C₂H₅, a ligand is mainly bonded to a neighbouring Ga atom. By a learned potential, the surface with 3 C₂H₅ on its Ga atom and 3 F fewer is metastable by about 1.4 eV.", "r²SCAN+rVV10": 2.41, "HSE06-D3(BJ)": 2.2, "rev-vdW-DF2": 2.15, "RPBE": 0.67, "ωB97M-V": 2.34}, {"member": "HfF₄(-111)", "note": "[Hf with 3 C₂H₅] → [vacancy] + HfF(C₂H₅)₃. With 3 C₂H₅, a form with a ligand on a neighbouring atom may lie lower. This slab ends otherwise than ZrF₄'s of the same face, with two terminal F on the site for one, so their difference isn't the element's.", "r²SCAN+rVV10": 2.61, "HSE06-D3(BJ)": 2.55, "rev-vdW-DF2": 2.0, "RPBE": 0.12, "ωB97M-V": 2.61}, {"member": "HfF₄(100)", "note": "[Hf with 3 C₂H₅] → [vacancy] + HfF(C₂H₅)₃. With 3 C₂H₅, a form with a ligand on a neighbouring atom may lie lower.", "r²SCAN+rVV10": 3.0, "HSE06-D3(BJ)": 2.61, "rev-vdW-DF2": 1.99, "RPBE": -1.0, "ωB97M-V": 3.1}, {"member": "HfF₄(100) with one added HfF₄ unit", "note": "[Hf with 3 C₂H₅] → [vacancy] + HfF(C₂H₅)₃. It starts from a rebuilt surface, 0.09 eV below the prepared one in r²SCAN+rVV10, in which the Hf atom has 6 F as neighbours. HSE06-D3(BJ), rev-vdW-DF2 and above all RPBE put the prepared surface below the rebuilt one, which shifts their values wherever only one side is rebuilt. With 3 C₂H₅, a form with a ligand on a neighbouring atom may lie lower. With 3 C₂H₅, a ligand is mainly bonded to a neighbouring Hf atom.", "r²SCAN+rVV10": 2.35, "rev-vdW-DF2": 1.59, "ωB97M-V": 2.37}, {"member": "InF₃(01-12)", "note": "[In with 3 C₂H₅] → [vacancy] + In(C₂H₅)₃. With 3 C₂H₅, the In atom has moved 3.3 Å from its site, and is already partly removed. With 3 C₂H₅, a ligand is mainly bonded to a neighbouring In atom. By a learned potential, the surface with 3 C₂H₅ on its In atom and 3 F fewer is metastable by about 1.1 eV.", "r²SCAN+rVV10": 1.99, "rev-vdW-DF2": 1.68, "RPBE": -0.16, "ωB97M-V": 1.86}, {"member": "LaF₃(0001)", "note": "[La with 3 C₂H₅] → [vacancy] + La(C₂H₅)₃. With 3 C₂H₅, a ligand is mainly bonded to a neighbouring La atom. By a learned potential, the surface with 3 C₂H₅ on its La atom and 3 F fewer is metastable by about 0.4 eV.", "r²SCAN+rVV10": 4.89, "HSE06-D3(BJ)": 4.68, "rev-vdW-DF2": 4.07, "RPBE": 0.86, "ωB97M-V": 5.23}, {"member": "ScF₃(100) at its fivefold site", "note": "[Sc with 3 C₂H₅] → [vacancy] + Sc(C₂H₅)₃. With 3 C₂H₅, a form with a ligand on a neighbouring atom may lie lower. In r²SCAN+rVV10 the vacancy can heal by 0.5 eV. Its own record lists a doubt.", "r²SCAN+rVV10": 4.49, "HSE06-D3(BJ)": 4.63, "rev-vdW-DF2": 4.03, "RPBE": 2.35, "ωB97M-V": 4.44}, {"member": "SnF₄(001)", "note": "[Sn with 3 C₂H₅] → [vacancy] + SnF(C₂H₅)₃. With 3 C₂H₅, 1 C₂H₅ lies under the surface, and no way there was calculated. So that state's energy isn't that of binding on top. With 3 C₂H₅, a ligand is mainly bonded to a neighbouring Sn atom. By a learned potential, the surface with 3 C₂H₅ on its Sn atom and 3 F fewer is metastable by about 1.7 eV.", "HSE06-D3(BJ)": 2.75, "rev-vdW-DF2": 2.4, "ωB97M-V": 2.66}, {"member": "YF₃(010)", "note": "One of its states wasn't found as a sound minimum, though it may have one."}, {"member": "amorphous AlF₃", "note": "[Al with 3 C₂H₅] → [vacancy] + Al(C₂H₅)₃. With 3 C₂H₅, a ligand is mainly bonded to a neighbouring Al atom. By a learned potential, the surface with 3 C₂H₅ on its Al atom and 3 F fewer is metastable by about 0.8 eV. Its own record lists a doubt.", "r²SCAN+rVV10": 2.49, "rev-vdW-DF2": 1.85, "ωB97M-V": 2.39}, {"member": "amorphous AlOF", "note": "[Al with 3 C₂H₅] → [vacancy] + Al(C₂H₅)₃. It starts from a rebuilt surface, 0.21 eV below the prepared one in r²SCAN+rVV10, in which the Al atom has 4 F and 2 O as neighbours. An O and an F have also traded sites about 5 Å from that atom, which gives 0.05 eV of that gain. With 3 C₂H₅, 1 of the surface's own O has changed site. That state's energy includes this, on which the methods can differ much. With 3 C₂H₅, the Al atom has moved 3.2 Å from its place in the rebuilt surface, and is already partly removed. Around the vacancy, 1 of the surface's own O has changed site. That state's energy includes this, on which the methods can differ much. By a learned potential, the surface with 3 C₂H₅ on its Al atom and 3 F fewer is metastable by about 1.7 eV. In r²SCAN+rVV10 the vacancy can heal by 0.8 eV. Its own record lists a doubt.", "r²SCAN+rVV10": 2.63, "HSE06-D3(BJ)": 2.71, "rev-vdW-DF2": 2.16, "RPBE": 0.48, "ωB97M-V": 2.57}, {"member": "amorphous Al₂O₃ with 7.2 F per nm²", "note": "[Al with 3 C₂H₅] → [vacancy] + Al(C₂H₅)₃. With 3 C₂H₅, the Al atom has moved 2.3 Å from its site. With 3 C₂H₅, a ligand is mainly bonded to a neighbouring Al atom. By a learned potential, the surface with 3 C₂H₅ on its Al atom and 3 F fewer is metastable by about 1.0 eV. The whole face can rebuild to a lower form. Its own record lists a doubt.", "r²SCAN+rVV10": 2.19, "HSE06-D3(BJ)": 2.27, "rev-vdW-DF2": 1.88, "RPBE": 0.37, "ωB97M-V": 2.23}, {"member": "amorphous GaF₃", "note": "[Ga with 3 C₂H₅] → [vacancy] + Ga(C₂H₅)₃. With 3 C₂H₅, the Ga atom has moved 2.3 Å from its site, and is already partly removed. With 3 C₂H₅, a ligand is mainly bonded to a neighbouring Ga atom. By a learned potential, the surface with 3 C₂H₅ on its Ga atom and 3 F fewer is metastable by about 0.6 eV. In r²SCAN+rVV10 the vacancy can heal by 0.1 eV. Its own record lists a doubt.", "r²SCAN+rVV10": 2.19, "HSE06-D3(BJ)": 2.15, "rev-vdW-DF2": 2.13, "RPBE": 1.23, "ωB97M-V": 2.18}, {"member": "amorphous HfF₄", "note": "[Hf with 3 C₂H₅] → [vacancy] + HfF(C₂H₅)₃. With 3 C₂H₅, a form with a ligand on a neighbouring atom may lie lower. Its own record lists a doubt.", "r²SCAN+rVV10": 2.79, "HSE06-D3(BJ)": 2.51, "rev-vdW-DF2": 1.98}, {"member": "amorphous HfOF₂", "note": "[Hf with 3 C₂H₅] → [vacancy] + HfF(C₂H₅)₃. It starts from a rebuilt surface, 0.24 eV below the prepared one in r²SCAN+rVV10, in which the Hf atom has moved 2.1 Å and has 6 F and 1 O as neighbours. With 3 C₂H₅, a form with a ligand on a neighbouring atom may lie lower. With 3 C₂H₅, 1 of the surface's own F has gone to a new site, and that state's energy includes this, on which the methods can differ much. Its own record lists a doubt.", "r²SCAN+rVV10": 3.15, "HSE06-D3(BJ)": 2.78, "rev-vdW-DF2": 2.28, "ωB97M-V": 3.24}, {"member": "amorphous HfO₂ with 6.7 F per nm²", "note": "[Hf with 3 C₂H₅] → [vacancy] + HfF(C₂H₅)₃. It starts from a rebuilt surface, 0.21 eV below the prepared one in r²SCAN+rVV10, in which the Hf atom has 5 F and 1 O as neighbours. An O and an F beside that atom have traded sites. With 3 C₂H₅, a ligand is mainly bonded to a neighbouring Hf atom. Around the vacancy, 1 of the surface's own O has changed site. That state's energy includes this, on which the methods can differ much. By a learned potential, the surface with 3 C₂H₅ on its Hf atom and 3 F fewer is metastable by about 0.5 eV. The whole face can rebuild to a lower form. Its own record lists a doubt.", "r²SCAN+rVV10": 3.98, "HSE06-D3(BJ)": 3.9, "rev-vdW-DF2": 3.1, "RPBE": 0.53, "ωB97M-V": 4.23}, {"member": "amorphous ZrF₄", "note": "[Zr with 3 C₂H₅] → [vacancy] + ZrF(C₂H₅)₃. With 3 C₂H₅, a form with a ligand on a neighbouring atom may lie lower. Its own record lists a doubt.", "r²SCAN+rVV10": 2.78, "HSE06-D3(BJ)": 2.72, "rev-vdW-DF2": 2.28, "ωB97M-V": 2.75}, {"member": "fluorinated bixbyite In₂O₃(111), with 3.4 F per nm²", "note": "[In with 3 C₂H₅] → [vacancy] + In(C₂H₅)₃. With 3 C₂H₅, the In atom has moved 6.5 Å from its site, and is already partly removed. By a learned potential, the surface with 3 C₂H₅ on its In atom and 3 F fewer is metastable by about 2.9 eV.", "r²SCAN+rVV10": 1.82, "HSE06-D3(BJ)": 1.86, "rev-vdW-DF2": 1.33, "RPBE": -0.17}, {"member": "fluorinated monoclinic HfO₂(-111), with 18.3 F per nm²", "note": "[Hf with 3 C₂H₅] → [vacancy] + HfF(C₂H₅)₃. It starts from a rebuilt surface, 1.19 eV below the prepared one in r²SCAN+rVV10, in which the Hf atom has already come out onto the surface, 6.3 Å from its site, and has 6 F as neighbours. An O and an F have also traded sites 8 Å from that atom, which gives 0.2 eV of that gain. With 3 C₂H₅, a form with a ligand on a neighbouring atom may lie lower. With 3 C₂H₅, 1 of the surface's own O has changed site. That state's energy includes this, on which the methods can differ much. With 3 C₂H₅, the Hf atom has moved 6.4 Å from its place in the rebuilt surface. The whole face can rebuild to a lower form. Its own record lists a doubt.", "HSE06-D3(BJ)": 2.7, "rev-vdW-DF2": 2.06, "ωB97M-V": 3.05}, {"member": "fluorinated monoclinic ZrO₂(-111), with 18.0 F per nm²", "note": "[Zr with 3 C₂H₅] → [vacancy] + ZrF(C₂H₅)₃. It starts from a rebuilt surface, 0.85 eV below the prepared one in r²SCAN+rVV10, in which the Zr atom has already come out onto the surface, 6.4 Å from its site, and has 6 F as neighbours. An O and an F have also traded sites 8 Å from that atom, which gives 0.2 eV of that gain. With 3 C₂H₅, a form with a ligand on a neighbouring atom may lie lower. With 3 C₂H₅, 1 of the surface's own O has changed site. That state's energy includes this, on which the methods can differ much. With 3 C₂H₅, the Zr atom has moved 6.4 Å from its place in the rebuilt surface. The whole face can rebuild to a lower form. Its own record lists a doubt.", "r²SCAN+rVV10": 3.04, "HSE06-D3(BJ)": 2.95, "rev-vdW-DF2": 2.33, "RPBE": -0.4, "ωB97M-V": 3.2}, {"member": "fluorinated rutile SnO₂(110), with 9.3 F per nm²", "note": "[Sn with 3 C₂H₅] → [vacancy] + SnF(C₂H₅)₃. With 3 C₂H₅, 2 of the surface's own O have changed site. That state's energy includes this, on which the methods can differ much. With 3 C₂H₅, the Sn atom has moved 5.2 Å from its site, and is already partly removed. By a learned potential, the surface with 3 C₂H₅ on its Sn atom and 3 F fewer is metastable by about 2.2 eV. Its own record lists a doubt.", "r²SCAN+rVV10": 2.75, "HSE06-D3(BJ)": 2.86, "rev-vdW-DF2": 2.27, "RPBE": 0.67, "ωB97M-V": 2.83}, {"member": "fluorinated α-Al₂O₃(0001), with 10.2 F per nm²", "note": "[Al with 3 C₂H₅] → [vacancy] + Al(C₂H₅)₃. It starts from a rebuilt surface, 0.97 eV below the prepared one in r²SCAN+rVV10, in which the Al atom has moved 5.5 Å and has 3 F and 3 O as neighbours. With 3 C₂H₅, the Al atom has moved 2.2 Å from its place in the rebuilt surface. By a learned potential, the surface with 3 C₂H₅ on its Al atom and 3 F fewer is metastable by about 1.8 eV. Its own record lists a doubt.", "r²SCAN+rVV10": 2.95, "HSE06-D3(BJ)": 3.08, "rev-vdW-DF2": 2.61, "RPBE": 1.04, "ωB97M-V": 2.9}, {"member": "fluorinated α-Al₂O₃(0001), with 15.3 F per nm²", "note": "[Al with 3 C₂H₅] → [vacancy] + Al(C₂H₅)₃. With 3 C₂H₅, the Al atom has moved 3.6 Å from its site, and is already partly removed. Its own record lists a doubt.", "r²SCAN+rVV10": 0.96, "HSE06-D3(BJ)": 0.99, "rev-vdW-DF2": 0.71, "RPBE": -0.76, "ωB97M-V": 1.02}, {"member": "fluorinated β-Ga₂O₃(010), with 11.6 F per nm²", "note": "One of its states wasn't found as a sound minimum, though it may have one."}, {"member": "α-AlF₃(01-12) at its fivefold site", "note": "[Al with 3 C₂H₅] → [vacancy] + Al(C₂H₅)₃. With 3 C₂H₅, the Al atom has moved 5.0 Å from its site, and is already partly removed. With 3 C₂H₅, a ligand is mainly bonded to a neighbouring Al atom. By a learned potential, the surface with 3 C₂H₅ on its Al atom and 3 F fewer is metastable by about 0.3 eV. In r²SCAN+rVV10 the vacancy can heal by 0.7 eV.", "r²SCAN+rVV10": 2.57, "HSE06-D3(BJ)": 2.45, "rev-vdW-DF2": 2.22, "RPBE": 1.0, "ωB97M-V": 2.52}, {"member": "α-AlF₃(01-12) at its sixfold site", "note": "No reliable value was found."}, {"member": "α-AlF₃(01-12) with one added AlF₃ unit", "note": "[Al with 3 C₂H₅] → [vacancy] + Al(C₂H₅)₃. With 3 C₂H₅, the Al atom has moved 2.3 Å from its site, and is already partly removed. By DFT, the surface with 3 C₂H₅ on its Al atom and 3 F fewer is metastable by about 0.8 eV.", "r²SCAN+rVV10": 2.32, "HSE06-D3(BJ)": 2.15, "rev-vdW-DF2": 1.92, "RPBE": 0.38, "ωB97M-V": 2.23}, {"member": "α-AlF₃(11-20)", "note": "[Al with 3 C₂H₅] → [vacancy] + Al(C₂H₅)₃. By a learned potential, the surface with 3 C₂H₅ on its Al atom and 3 F fewer is metastable by about 1.8 eV. In r²SCAN+rVV10 the vacancy can heal by 0.9 eV.", "r²SCAN+rVV10": 2.48, "HSE06-D3(BJ)": 2.18, "rev-vdW-DF2": 1.89, "RPBE": -0.15, "ωB97M-V": 2.38}, {"member": "β-ZrF₄(-111)", "note": "[Zr with 3 C₂H₅] → [vacancy] + ZrF(C₂H₅)₃. With 3 C₂H₅, a form with a ligand on a neighbouring atom may lie lower.", "r²SCAN+rVV10": 2.26, "HSE06-D3(BJ)": 2.03, "rev-vdW-DF2": 1.55, "ωB97M-V": 2.23}, {"member": "β-ZrF₄(100)", "note": "[Zr with 3 C₂H₅] → [vacancy] + ZrF(C₂H₅)₃. With 3 C₂H₅, a form with a ligand on a neighbouring atom may lie lower.", "HSE06-D3(BJ)": 2.62, "rev-vdW-DF2": 1.99, "ωB97M-V": 3.0}, {"member": "β-ZrF₄(100) with one added ZrF₄ unit", "note": "[Zr with 3 C₂H₅] → [vacancy] + ZrF(C₂H₅)₃. It starts from a rebuilt surface, 0.06 eV below the prepared one in r²SCAN+rVV10, in which the Zr atom has 6 F as neighbours. HSE06-D3(BJ), rev-vdW-DF2 and above all RPBE put the prepared surface below the rebuilt one, which shifts their values wherever only one side is rebuilt. With 3 C₂H₅, a form with a ligand on a neighbouring atom may lie lower. With 3 C₂H₅, a ligand is mainly bonded to a neighbouring Zr atom.", "r²SCAN+rVV10": 2.56, "HSE06-D3(BJ)": 2.29, "rev-vdW-DF2": 1.86, "ωB97M-V": 2.55}]}, {"quantity": "the energy of the whole removal from this site, in eV", "methods_and_checks": ["A model of a step in thermal atomic layer etching. Materials and reagents are varied systematically, so this pair needn't be a known or workable etch. Each value is the energy of its equation's right side less the left, so a large positive one is a very unfavourable step. What isn't in square brackets is a gas. Each gas is the one written molecule, though some would condense or form dimers, as those of Al and Ga do strongly. Plane-wave PAW DFT, with no zero-point terms. Learned potentials proposed the structures, r²SCAN+rVV10 converged them, and any other method is a single point on those. RPBE has no dispersion term, so can put a state that dispersion binds, as it does a large adsorbed molecule, far too high. This sort missed our check against the temperatures at which chlorosilanes and TiCl₄ begin to etch fluoride powders, which tests only an order. Over 17 cases, the energy of an atom's whole removal from one flat face in r²SCAN+rVV10 put 28 of 38 like pairs (74%) in the measured order, where the mark was 75% and chance gives 50%. Those cases rest on seven slabs, and no other ligand or sort of surface was tested. With two or more ligands on the atom, one search alone can miss a far lower form. "], "members": [{"member": "GaF₃(01-12) at its fivefold site", "note": "[surface] + 3 C₂H₆ → [vacancy] + Ga(C₂H₅)₃ + 3 HF. In r²SCAN+rVV10 the vacancy can heal by 1.1 eV.", "r²SCAN+rVV10": 7.96, "HSE06-D3(BJ)": 7.12, "rev-vdW-DF2": 6.72, "RPBE": 5.44, "ωB97M-V": 7.55}, {"member": "GaF₃(01-12) at its sixfold site", "note": "[surface] + 3 C₂H₆ → [vacancy] + Ga(C₂H₅)₃ + 3 HF. In r²SCAN+rVV10 the vacancy can heal by 1.0 eV.", "r²SCAN+rVV10": 7.87, "HSE06-D3(BJ)": 7.0, "rev-vdW-DF2": 6.61, "RPBE": 5.22, "ωB97M-V": 7.39}, {"member": "GaF₃(01-12) with one added GaF₃ unit", "note": "[surface] + 3 C₂H₆ → [vacancy] + Ga(C₂H₅)₃ + 3 HF.", "r²SCAN+rVV10": 6.2, "HSE06-D3(BJ)": 5.38, "rev-vdW-DF2": 5.14, "RPBE": 4.11, "ωB97M-V": 5.8}, {"member": "HfF₄(-111)", "note": "[surface] + 3 C₂H₆ → [vacancy] + HfF(C₂H₅)₃ + 3 HF. This slab ends otherwise than ZrF₄'s of the same face, with two terminal F on the site for one, so their difference isn't the element's.", "r²SCAN+rVV10": 10.43, "HSE06-D3(BJ)": 9.93, "rev-vdW-DF2": 9.63, "RPBE": 8.64, "ωB97M-V": 10.27}, {"member": "HfF₄(100)", "note": "[surface] + 3 C₂H₆ → [vacancy] + HfF(C₂H₅)₃ + 3 HF.", "r²SCAN+rVV10": 11.12, "HSE06-D3(BJ)": 10.36, "rev-vdW-DF2": 9.98, "RPBE": 8.28, "ωB97M-V": 11.0}, {"member": "HfF₄(100) with one added HfF₄ unit", "note": "[surface] + 3 C₂H₆ → [vacancy] + HfF(C₂H₅)₃ + 3 HF. It starts from a rebuilt surface, 0.09 eV below the prepared one in r²SCAN+rVV10, in which the Hf atom has 6 F as neighbours. HSE06-D3(BJ), rev-vdW-DF2 and above all RPBE put the prepared surface below the rebuilt one, which shifts their values wherever only one side is rebuilt.", "r²SCAN+rVV10": 9.68, "HSE06-D3(BJ)": 8.74, "rev-vdW-DF2": 8.55, "RPBE": 6.69, "ωB97M-V": 9.58}, {"member": "InF₃(01-12)", "note": "[surface] + 3 C₂H₆ → [vacancy] + In(C₂H₅)₃ + 3 HF.", "r²SCAN+rVV10": 7.81, "HSE06-D3(BJ)": 6.94, "rev-vdW-DF2": 6.57, "RPBE": 5.44, "ωB97M-V": 7.37}, {"member": "LaF₃(0001)", "note": "[surface] + 3 C₂H₆ → [vacancy] + La(C₂H₅)₃ + 3 HF.", "r²SCAN+rVV10": 14.64, "HSE06-D3(BJ)": 13.91, "rev-vdW-DF2": 13.58, "RPBE": 11.51, "ωB97M-V": 14.86}, {"member": "ScF₃(100) at its fivefold site", "note": "[surface] + 3 C₂H₆ → [vacancy] + Sc(C₂H₅)₃ + 3 HF. In r²SCAN+rVV10 the vacancy can heal by 0.5 eV. Its own record lists a doubt.", "r²SCAN+rVV10": 13.03, "HSE06-D3(BJ)": 13.29, "rev-vdW-DF2": 12.64, "RPBE": 12.7, "ωB97M-V": 13.06}, {"member": "SnF₄(001)", "note": "[surface] + 3 C₂H₆ → [vacancy] + SnF(C₂H₅)₃ + 3 HF.", "r²SCAN+rVV10": 6.8, "HSE06-D3(BJ)": 5.84, "rev-vdW-DF2": 5.24, "RPBE": 3.71, "ωB97M-V": 6.26}, {"member": "YF₃(010)", "note": "[surface] + 3 C₂H₆ → [vacancy] + Y(C₂H₅)₃ + 3 HF.", "r²SCAN+rVV10": 14.72, "HSE06-D3(BJ)": 13.89, "rev-vdW-DF2": 13.64, "RPBE": 11.78, "ωB97M-V": 14.85}, {"member": "amorphous AlF₃", "note": "[surface] + 3 C₂H₆ → [vacancy] + Al(C₂H₅)₃ + 3 HF. Its own record lists a doubt.", "r²SCAN+rVV10": 10.66, "HSE06-D3(BJ)": 9.8, "rev-vdW-DF2": 9.68, "RPBE": 8.42, "ωB97M-V": 10.28}, {"member": "amorphous AlOF", "note": "[surface] + 3 C₂H₆ → [vacancy] + Al(C₂H₅)₃ + 3 HF. It starts from a rebuilt surface, 0.21 eV below the prepared one in r²SCAN+rVV10, in which the Al atom has 4 F and 2 O as neighbours. An O and an F have also traded sites about 5 Å from that atom, which gives 0.05 eV of that gain. Around the vacancy, 1 of the surface's own O has changed site. That state's energy includes this, on which the methods can differ much. In r²SCAN+rVV10 the vacancy can heal by 0.8 eV. Its own record lists a doubt.", "r²SCAN+rVV10": 11.83, "HSE06-D3(BJ)": 11.11, "rev-vdW-DF2": 10.58, "RPBE": 8.79, "ωB97M-V": 11.49}, {"member": "amorphous Al₂O₃ with 7.2 F per nm²", "note": "[surface] + 3 C₂H₆ → [vacancy] + Al(C₂H₅)₃ + 3 HF. The whole face can rebuild to a lower form. Its own record lists a doubt.", "r²SCAN+rVV10": 9.59, "HSE06-D3(BJ)": 9.08, "rev-vdW-DF2": 8.75, "RPBE": 7.75, "ωB97M-V": 9.23}, {"member": "amorphous GaF₃", "note": "[surface] + 3 C₂H₆ → [vacancy] + Ga(C₂H₅)₃ + 3 HF. In r²SCAN+rVV10 the vacancy can heal by 0.1 eV. Its own record lists a doubt.", "r²SCAN+rVV10": 6.3, "HSE06-D3(BJ)": 5.67, "rev-vdW-DF2": 5.44, "RPBE": 4.85, "ωB97M-V": 5.98}, {"member": "amorphous HfF₄", "note": "[surface] + 3 C₂H₆ → [vacancy] + HfF(C₂H₅)₃ + 3 HF. Its own record lists a doubt.", "r²SCAN+rVV10": 10.46, "HSE06-D3(BJ)": 9.86, "rev-vdW-DF2": 9.51, "RPBE": 8.19, "ωB97M-V": 10.37}, {"member": "amorphous HfOF₂", "note": "[surface] + 3 C₂H₆ → [vacancy] + HfF(C₂H₅)₃ + 3 HF. It starts from a rebuilt surface, 0.24 eV below the prepared one in r²SCAN+rVV10, in which the Hf atom has moved 2.1 Å and has 6 F and 1 O as neighbours. Its own record lists a doubt.", "r²SCAN+rVV10": 10.66, "HSE06-D3(BJ)": 9.78, "rev-vdW-DF2": 9.54, "RPBE": 7.69, "ωB97M-V": 10.6}, {"member": "amorphous HfO₂ with 6.7 F per nm²", "note": "[surface] + 3 C₂H₆ → [vacancy] + HfF(C₂H₅)₃ + 3 HF. It starts from a rebuilt surface, 0.21 eV below the prepared one in r²SCAN+rVV10, in which the Hf atom has 5 F and 1 O as neighbours. An O and an F beside that atom have traded sites. Around the vacancy, 1 of the surface's own O has changed site. That state's energy includes this, on which the methods can differ much. The whole face can rebuild to a lower form. Its own record lists a doubt.", "r²SCAN+rVV10": 12.0, "HSE06-D3(BJ)": 11.4, "rev-vdW-DF2": 10.92, "RPBE": 9.44, "ωB97M-V": 11.98}, {"member": "amorphous ZrF₄", "note": "[surface] + 3 C₂H₆ → [vacancy] + ZrF(C₂H₅)₃ + 3 HF. Its own record lists a doubt.", "r²SCAN+rVV10": 10.57, "HSE06-D3(BJ)": 10.01, "rev-vdW-DF2": 9.85, "RPBE": 9.01, "ωB97M-V": 10.49}, {"member": "fluorinated bixbyite In₂O₃(111), with 3.4 F per nm²", "note": "[surface] + 3 C₂H₆ → [vacancy] + In(C₂H₅)₃ + 3 HF.", "r²SCAN+rVV10": 9.6, "HSE06-D3(BJ)": 8.71, "rev-vdW-DF2": 8.26, "RPBE": 6.82, "ωB97M-V": 9.38}, {"member": "fluorinated monoclinic HfO₂(-111), with 18.3 F per nm²", "note": "[surface] + 3 C₂H₆ → [vacancy] + HfF(C₂H₅)₃ + 3 HF. It starts from a rebuilt surface, 1.19 eV below the prepared one in r²SCAN+rVV10, in which the Hf atom has already come out onto the surface, 6.3 Å from its site, and has 6 F as neighbours. An O and an F have also traded sites 8 Å from that atom, which gives 0.2 eV of that gain. The whole face can rebuild to a lower form. Its own record lists a doubt.", "r²SCAN+rVV10": 10.25, "HSE06-D3(BJ)": 9.72, "rev-vdW-DF2": 9.47, "RPBE": 8.5, "ωB97M-V": 10.18}, {"member": "fluorinated monoclinic ZrO₂(-111), with 18.0 F per nm²", "note": "[surface] + 3 C₂H₆ → [vacancy] + ZrF(C₂H₅)₃ + 3 HF. It starts from a rebuilt surface, 0.85 eV below the prepared one in r²SCAN+rVV10, in which the Zr atom has already come out onto the surface, 6.4 Å from its site, and has 6 F as neighbours. An O and an F have also traded sites 8 Å from that atom, which gives 0.2 eV of that gain. The whole face can rebuild to a lower form. Its own record lists a doubt.", "r²SCAN+rVV10": 10.26, "HSE06-D3(BJ)": 9.74, "rev-vdW-DF2": 9.55, "RPBE": 8.57, "ωB97M-V": 10.22}, {"member": "fluorinated rutile SnO₂(110), with 9.3 F per nm²", "note": "[surface] + 3 C₂H₆ → [vacancy] + SnF(C₂H₅)₃ + 3 HF. Its own record lists a doubt.", "r²SCAN+rVV10": 8.19, "HSE06-D3(BJ)": 7.53, "rev-vdW-DF2": 6.66, "RPBE": 4.92, "ωB97M-V": 7.95}, {"member": "fluorinated α-Al₂O₃(0001), with 10.2 F per nm²", "note": "[surface] + 3 C₂H₆ → [vacancy] + Al(C₂H₅)₃ + 3 HF. It starts from a rebuilt surface, 0.97 eV below the prepared one in r²SCAN+rVV10, in which the Al atom has moved 5.5 Å and has 3 F and 3 O as neighbours. Its own record lists a doubt.", "r²SCAN+rVV10": 10.72, "HSE06-D3(BJ)": 10.16, "rev-vdW-DF2": 9.88, "RPBE": 8.85, "ωB97M-V": 10.38}, {"member": "fluorinated α-Al₂O₃(0001), with 15.3 F per nm²", "note": "[surface] + 3 C₂H₆ → [vacancy] + Al(C₂H₅)₃ + 3 HF. Its own record lists a doubt.", "r²SCAN+rVV10": 11.12, "HSE06-D3(BJ)": 10.47, "rev-vdW-DF2": 10.0, "RPBE": 8.44, "ωB97M-V": 10.75}, {"member": "fluorinated β-Ga₂O₃(010), with 11.6 F per nm²", "note": "[surface] + 3 C₂H₆ → [vacancy] + Ga(C₂H₅)₃ + 3 HF. In r²SCAN+rVV10 the vacancy can heal by 1.2 eV. The whole face can rebuild to a lower form.", "r²SCAN+rVV10": 8.17, "HSE06-D3(BJ)": 7.24, "rev-vdW-DF2": 6.97, "RPBE": 5.37, "ωB97M-V": 7.9}, {"member": "α-AlF₃(01-12) at its fivefold site", "note": "[surface] + 3 C₂H₆ → [vacancy] + Al(C₂H₅)₃ + 3 HF. In r²SCAN+rVV10 the vacancy can heal by 0.7 eV.", "r²SCAN+rVV10": 11.96, "HSE06-D3(BJ)": 11.1, "rev-vdW-DF2": 10.75, "RPBE": 9.23, "ωB97M-V": 11.54}, {"member": "α-AlF₃(01-12) at its sixfold site", "note": "[surface] + 3 C₂H₆ → [vacancy] + Al(C₂H₅)₃ + 3 HF. In r²SCAN+rVV10 the vacancy can heal by 0.8 eV.", "r²SCAN+rVV10": 12.03, "HSE06-D3(BJ)": 11.17, "rev-vdW-DF2": 10.8, "RPBE": 9.31, "ωB97M-V": 11.6}, {"member": "α-AlF₃(01-12) with one added AlF₃ unit", "note": "[surface] + 3 C₂H₆ → [vacancy] + Al(C₂H₅)₃ + 3 HF.", "r²SCAN+rVV10": 9.78, "HSE06-D3(BJ)": 9.06, "rev-vdW-DF2": 8.84, "RPBE": 7.81, "ωB97M-V": 9.4}, {"member": "α-AlF₃(11-20)", "note": "[surface] + 3 C₂H₆ → [vacancy] + Al(C₂H₅)₃ + 3 HF. In r²SCAN+rVV10 the vacancy can heal by 0.9 eV.", "r²SCAN+rVV10": 10.55, "HSE06-D3(BJ)": 9.78, "rev-vdW-DF2": 9.51, "RPBE": 8.23, "ωB97M-V": 10.13}, {"member": "β-ZrF₄(-111)", "note": "[surface] + 3 C₂H₆ → [vacancy] + ZrF(C₂H₅)₃ + 3 HF.", "r²SCAN+rVV10": 10.34, "HSE06-D3(BJ)": 9.7, "rev-vdW-DF2": 9.48, "RPBE": 8.2, "ωB97M-V": 10.26}, {"member": "β-ZrF₄(100)", "note": "[surface] + 3 C₂H₆ → [vacancy] + ZrF(C₂H₅)₃ + 3 HF.", "r²SCAN+rVV10": 11.05, "HSE06-D3(BJ)": 10.38, "rev-vdW-DF2": 10.02, "RPBE": 8.33, "ωB97M-V": 11.01}, {"member": "β-ZrF₄(100) with one added ZrF₄ unit", "note": "[surface] + 3 C₂H₆ → [vacancy] + ZrF(C₂H₅)₃ + 3 HF. It starts from a rebuilt surface, 0.06 eV below the prepared one in r²SCAN+rVV10, in which the Zr atom has 6 F as neighbours. HSE06-D3(BJ), rev-vdW-DF2 and above all RPBE put the prepared surface below the rebuilt one, which shifts their values wherever only one side is rebuilt.", "r²SCAN+rVV10": 9.7, "HSE06-D3(BJ)": 8.82, "rev-vdW-DF2": 8.67, "RPBE": 6.81, "ωB97M-V": 9.64}], "agreement": {"margin": 0.03, "all methods but RPBE": {"on_each_member's_sign": {"agree": 33, "disagree": 0}, "on_each_pair's_order": {"agree": 482, "disagree": 28, "too_close_to_tell": 18}}, "all methods": {"on_each_member's_sign": {"agree": 33, "disagree": 0}, "on_each_pair's_order": {"agree": 446, "disagree": 66, "too_close_to_tell": 16}}, "HSE06-D3(BJ) against r²SCAN+rVV10": {"on_each_member's_sign": {"agree": 33, "disagree": 0}, "on_each_pair's_order": {"agree": 500, "disagree": 11, "too_close_to_tell": 17}, "mean_difference": -0.708, "mean_absolute_difference_as_percent_of_the_mean_size": 7.1, "mean_absolute_difference_in_changes_between_members_as_percent_of_their_mean_size": 9.6}, "rev-vdW-DF2 against r²SCAN+rVV10": {"on_each_member's_sign": {"agree": 33, "disagree": 0}, "on_each_pair's_order": {"agree": 498, "disagree": 12, "too_close_to_tell": 18}, "mean_difference": -1.05, "mean_absolute_difference_as_percent_of_the_mean_size": 10.3, "mean_absolute_difference_in_changes_between_members_as_percent_of_their_mean_size": 11.7}, "ωB97M-V against r²SCAN+rVV10": {"on_each_member's_sign": {"agree": 33, "disagree": 0}, "on_each_pair's_order": {"agree": 499, "disagree": 12, "too_close_to_tell": 17}, "mean_difference": -0.221, "mean_absolute_difference_as_percent_of_the_mean_size": 2.4, "mean_absolute_difference_in_changes_between_members_as_percent_of_their_mean_size": 9.7}, "RPBE against r²SCAN+rVV10": {"on_each_member's_sign": {"agree": 33, "disagree": 0}, "on_each_pair's_order": {"agree": 460, "disagree": 54, "too_close_to_tell": 14}, "mean_difference": -2.39, "mean_absolute_difference_as_percent_of_the_mean_size": 23.5, "mean_absolute_difference_in_changes_between_members_as_percent_of_their_mean_size": 30.3}}}, {"quantity": "the energy of the whole removal from the bulk crystal, in eV", "methods_and_checks": ["A model of a step in thermal atomic layer etching. Materials and reagents are varied systematically, so this pair needn't be a known or workable etch. Each value is the energy of its equation's right side less the left, so a large positive one is a very unfavourable step. What isn't in square brackets is a gas. Each gas is the one written molecule, though some would condense or form dimers, as those of Al and Ga do strongly. Plane-wave PAW DFT, with no zero-point terms. Learned potentials proposed the structures, r²SCAN+rVV10 converged them, and any other method is a single point on those. RPBE has no dispersion term, so can put a state that dispersion binds, as it does a large adsorbed molecule, far too high. This sort missed our check against the temperatures at which chlorosilanes and TiCl₄ begin to etch fluoride powders, which tests only an order. Over 17 cases, the energy of an atom's whole removal from one flat face in r²SCAN+rVV10 put 28 of 38 like pairs (74%) in the measured order, where the mark was 75% and chance gives 50%. Those cases rest on seven slabs, and no other ligand or sort of surface was tested. With two or more ligands on the atom, one search alone can miss a far lower form. "], "members": [{"member": "GaF₃(01-12) at its fivefold site", "note": "[Ga's share of the crystal] + 3 C₂H₆ → Ga(C₂H₅)₃ + 3 HF. It doesn't depend on the face.", "r²SCAN+rVV10": 6.13, "HSE06-D3(BJ)": 5.42, "rev-vdW-DF2": 5.2, "RPBE": 4.3, "ωB97M-V": 5.75}, {"member": "GaF₃(01-12) at its sixfold site", "note": "[Ga's share of the crystal] + 3 C₂H₆ → Ga(C₂H₅)₃ + 3 HF. It doesn't depend on the face.", "r²SCAN+rVV10": 6.13, "HSE06-D3(BJ)": 5.42, "rev-vdW-DF2": 5.2, "RPBE": 4.3, "ωB97M-V": 5.75}, {"member": "GaF₃(01-12) with one added GaF₃ unit", "note": "[Ga's share of the crystal] + 3 C₂H₆ → Ga(C₂H₅)₃ + 3 HF. It doesn't depend on the face.", "r²SCAN+rVV10": 6.13, "HSE06-D3(BJ)": 5.42, "rev-vdW-DF2": 5.2, "RPBE": 4.3, "ωB97M-V": 5.75}, {"member": "HfF₄(-111)", "note": "[Hf's share of the crystal] + 3 C₂H₆ → HfF(C₂H₅)₃ + 3 HF. It doesn't depend on the face.", "r²SCAN+rVV10": 10.2, "HSE06-D3(BJ)": 9.52, "rev-vdW-DF2": 9.26, "RPBE": 7.96, "ωB97M-V": 10.09}, {"member": "HfF₄(100)", "note": "[Hf's share of the crystal] + 3 C₂H₆ → HfF(C₂H₅)₃ + 3 HF. It doesn't depend on the face.", "r²SCAN+rVV10": 10.2, "HSE06-D3(BJ)": 9.52, "rev-vdW-DF2": 9.26, "RPBE": 7.96, "ωB97M-V": 10.09}, {"member": "HfF₄(100) with one added HfF₄ unit", "note": "[Hf's share of the crystal] + 3 C₂H₆ → HfF(C₂H₅)₃ + 3 HF. It doesn't depend on the face.", "r²SCAN+rVV10": 10.2, "HSE06-D3(BJ)": 9.52, "rev-vdW-DF2": 9.26, "RPBE": 7.96, "ωB97M-V": 10.09}, {"member": "InF₃(01-12)", "note": "[In's share of the crystal] + 3 C₂H₆ → In(C₂H₅)₃ + 3 HF. It doesn't depend on the face.", "r²SCAN+rVV10": 6.62, "HSE06-D3(BJ)": 5.86, "rev-vdW-DF2": 5.66, "RPBE": 4.89, "ωB97M-V": 6.21}, {"member": "LaF₃(0001)", "note": "[La's share of the crystal] + 3 C₂H₆ → La(C₂H₅)₃ + 3 HF. It doesn't depend on the face.", "r²SCAN+rVV10": 12.91, "HSE06-D3(BJ)": 12.44, "rev-vdW-DF2": 12.19, "RPBE": 10.85, "ωB97M-V": 13.09}, {"member": "ScF₃(100) at its fivefold site", "note": "[Sc's share of the crystal] + 3 C₂H₆ → Sc(C₂H₅)₃ + 3 HF. It doesn't depend on the face. Its own record lists a doubt.", "r²SCAN+rVV10": 11.75, "HSE06-D3(BJ)": 11.46, "rev-vdW-DF2": 11.13, "RPBE": 10.61, "ωB97M-V": 11.75}, {"member": "SnF₄(001)", "note": "[Sn's share of the crystal] + 3 C₂H₆ → SnF(C₂H₅)₃ + 3 HF. It doesn't depend on the face.", "r²SCAN+rVV10": 4.37, "HSE06-D3(BJ)": 3.54, "rev-vdW-DF2": 3.43, "RPBE": 2.54, "ωB97M-V": 3.92}, {"member": "YF₃(010)", "note": "[Y's share of the crystal] + 3 C₂H₆ → Y(C₂H₅)₃ + 3 HF. It doesn't depend on the face.", "r²SCAN+rVV10": 12.97, "HSE06-D3(BJ)": 12.42, "rev-vdW-DF2": 12.16, "RPBE": 10.89, "ωB97M-V": 13.01}, {"member": "α-AlF₃(01-12) at its fivefold site", "note": "[Al's share of the crystal] + 3 C₂H₆ → Al(C₂H₅)₃ + 3 HF. It doesn't depend on the face.", "r²SCAN+rVV10": 9.7, "HSE06-D3(BJ)": 9.01, "rev-vdW-DF2": 8.82, "RPBE": 7.81, "ωB97M-V": 9.33}, {"member": "α-AlF₃(01-12) at its sixfold site", "note": "[Al's share of the crystal] + 3 C₂H₆ → Al(C₂H₅)₃ + 3 HF. It doesn't depend on the face.", "r²SCAN+rVV10": 9.7, "HSE06-D3(BJ)": 9.01, "rev-vdW-DF2": 8.82, "RPBE": 7.81, "ωB97M-V": 9.33}, {"member": "α-AlF₃(01-12) with one added AlF₃ unit", "note": "[Al's share of the crystal] + 3 C₂H₆ → Al(C₂H₅)₃ + 3 HF. It doesn't depend on the face.", "r²SCAN+rVV10": 9.7, "HSE06-D3(BJ)": 9.01, "rev-vdW-DF2": 8.82, "RPBE": 7.81, "ωB97M-V": 9.33}, {"member": "α-AlF₃(11-20)", "note": "[Al's share of the crystal] + 3 C₂H₆ → Al(C₂H₅)₃ + 3 HF. It doesn't depend on the face.", "r²SCAN+rVV10": 9.7, "HSE06-D3(BJ)": 9.01, "rev-vdW-DF2": 8.82, "RPBE": 7.81, "ωB97M-V": 9.33}, {"member": "β-ZrF₄(-111)", "note": "[Zr's share of the crystal] + 3 C₂H₆ → ZrF(C₂H₅)₃ + 3 HF. It doesn't depend on the face.", "r²SCAN+rVV10": 10.19, "HSE06-D3(BJ)": 9.57, "rev-vdW-DF2": 9.35, "RPBE": 8.05, "ωB97M-V": 10.14}, {"member": "β-ZrF₄(100)", "note": "[Zr's share of the crystal] + 3 C₂H₆ → ZrF(C₂H₅)₃ + 3 HF. It doesn't depend on the face.", "r²SCAN+rVV10": 10.19, "HSE06-D3(BJ)": 9.57, "rev-vdW-DF2": 9.35, "RPBE": 8.05, "ωB97M-V": 10.14}, {"member": "β-ZrF₄(100) with one added ZrF₄ unit", "note": "[Zr's share of the crystal] + 3 C₂H₆ → ZrF(C₂H₅)₃ + 3 HF. It doesn't depend on the face.", "r²SCAN+rVV10": 10.19, "HSE06-D3(BJ)": 9.57, "rev-vdW-DF2": 9.35, "RPBE": 8.05, "ωB97M-V": 10.14}], "agreement": {"margin": 0.03, "all methods but RPBE": {"on_each_member's_sign": {"agree": 18, "disagree": 0}, "on_each_pair's_order": {"agree": 128, "disagree": 1, "too_close_to_tell": 24}}, "all methods": {"on_each_member's_sign": {"agree": 18, "disagree": 0}, "on_each_pair's_order": {"agree": 128, "disagree": 1, "too_close_to_tell": 24}}, "HSE06-D3(BJ) against r²SCAN+rVV10": {"on_each_member's_sign": {"agree": 18, "disagree": 0}, "on_each_pair's_order": {"agree": 128, "disagree": 0, "too_close_to_tell": 25}, "mean_difference": -0.649, "mean_absolute_difference_as_percent_of_the_mean_size": 7.0, "mean_absolute_difference_in_changes_between_members_as_percent_of_their_mean_size": 4.4}, "rev-vdW-DF2 against r²SCAN+rVV10": {"on_each_member's_sign": {"agree": 18, "disagree": 0}, "on_each_pair's_order": {"agree": 128, "disagree": 0, "too_close_to_tell": 25}, "mean_difference": -0.872, "mean_absolute_difference_as_percent_of_the_mean_size": 9.4}, "ωB97M-V against r²SCAN+rVV10": {"on_each_member's_sign": {"agree": 18, "disagree": 0}, "on_each_pair's_order": {"agree": 128, "disagree": 1, "too_close_to_tell": 24}, "mean_difference": -0.208, "mean_absolute_difference_as_percent_of_the_mean_size": 2.5, "mean_absolute_difference_in_changes_between_members_as_percent_of_their_mean_size": 8.3}, "RPBE against r²SCAN+rVV10": {"on_each_member's_sign": {"agree": 18, "disagree": 0}, "on_each_pair's_order": {"agree": 129, "disagree": 0, "too_close_to_tell": 24}, "mean_difference": -1.95, "mean_absolute_difference_as_percent_of_the_mean_size": 21.0, "mean_absolute_difference_in_changes_between_members_as_percent_of_their_mean_size": 10.2}}}, {"quantity": "the energy to take up the last ligand from another reagent, in eV", "methods_and_checks": ["A model of a step in thermal atomic layer etching. Materials and reagents are varied systematically, so this pair needn't be a known or workable etch. Each value is the energy of its equation's right side less the left, so a large positive one is a very unfavourable step. What isn't in square brackets is a gas. Each gas is the one written molecule, though some would condense or form dimers, as those of Al and Ga do strongly. Plane-wave PAW DFT, with no zero-point terms. Learned potentials proposed the structures, r²SCAN+rVV10 converged them, and any other method is a single point on those. RPBE has no dispersion term, so can put a state that dispersion binds, as it does a large adsorbed molecule, far too high. This sort missed our check against the temperatures at which chlorosilanes and TiCl₄ begin to etch fluoride powders, which tests only an order. Over 17 cases, the energy of an atom's whole removal from one flat face in r²SCAN+rVV10 put 28 of 38 like pairs (74%) in the measured order, where the mark was 75% and chance gives 50%. Those cases rest on seven slabs, and no other ligand or sort of surface was tested. With two or more ligands on the atom, one search alone can miss a far lower form. "], "members": [{"member": "GaF₃(01-12) at its fivefold site", "note": "No reliable value was found."}, {"member": "GaF₃(01-12) at its sixfold site", "note": "No reliable value was found."}, {"member": "GaF₃(01-12) with one added GaF₃ unit", "note": "[Ga with 2 C₂H₅] + Zn(C₂H₅)₂ → [Ga with 3 C₂H₅] + ZnF(C₂H₅). With 2 C₂H₅, the Ga atom has moved 2.1 Å from its site. With 3 C₂H₅, the Ga atom has moved 2.2 Å from its site, and is already partly removed. With 3 C₂H₅, a ligand is mainly bonded to a neighbouring Ga atom. By a learned potential, the surface with 3 C₂H₅ on its Ga atom and 3 F fewer is metastable by about 1.4 eV.", "HSE06-D3(BJ)": 0.53, "RPBE": 0.84, "ωB97M-V": 0.53}, {"member": "HfF₄(-111)", "note": "[Hf with 2 C₂H₅] + Zn(C₂H₅)₂ → [Hf with 3 C₂H₅] + ZnF(C₂H₅). With 2 C₂H₅, a form with a ligand on a neighbouring atom may lie lower. With 3 C₂H₅, a form with a ligand on a neighbouring atom may lie lower. This slab ends otherwise than ZrF₄'s of the same face, with two terminal F on the site for one, so their difference isn't the element's.", "r²SCAN+rVV10": 1.69, "HSE06-D3(BJ)": 1.61, "rev-vdW-DF2": 1.62, "RPBE": 1.84, "ωB97M-V": 1.74}, {"member": "HfF₄(100)", "note": "[Hf with 2 C₂H₅] + Zn(C₂H₅)₂ → [Hf with 3 C₂H₅] + ZnF(C₂H₅). With 2 C₂H₅, a form with a ligand on a neighbouring atom may lie lower. With 3 C₂H₅, a form with a ligand on a neighbouring atom may lie lower.", "r²SCAN+rVV10": 1.83, "rev-vdW-DF2": 1.74, "ωB97M-V": 1.81}, {"member": "HfF₄(100) with one added HfF₄ unit", "note": "[Hf with 2 C₂H₅] + Zn(C₂H₅)₂ → [Hf with 3 C₂H₅] + ZnF(C₂H₅). It starts from a rebuilt surface, 0.09 eV below the prepared one in r²SCAN+rVV10, in which the Hf atom has 6 F as neighbours. HSE06-D3(BJ), rev-vdW-DF2 and above all RPBE put the prepared surface below the rebuilt one, which shifts their values wherever only one side is rebuilt. With 2 C₂H₅, a form with a ligand on a neighbouring atom may lie lower. With 3 C₂H₅, a form with a ligand on a neighbouring atom may lie lower. With 3 C₂H₅, a ligand is mainly bonded to a neighbouring Hf atom.", "r²SCAN+rVV10": 1.38, "HSE06-D3(BJ)": 1.27, "rev-vdW-DF2": 1.32, "ωB97M-V": 1.39}, {"member": "InF₃(01-12)", "note": "[In with 2 C₂H₅] + Zn(C₂H₅)₂ → [In with 3 C₂H₅] + ZnF(C₂H₅). With 2 C₂H₅, 1 of the surface's own F has gone to a new site, and that state's energy includes this, on which the methods can differ much. With 2 C₂H₅, a ligand is mainly bonded to a neighbouring In atom. With 3 C₂H₅, the In atom has moved 3.3 Å from its site, and is already partly removed. With 3 C₂H₅, a ligand is mainly bonded to a neighbouring In atom. By a learned potential, the surface with 2 C₂H₅ on its In atom and 2 F fewer is metastable by about 1.5 eV.", "r²SCAN+rVV10": 0.91, "HSE06-D3(BJ)": 0.89, "rev-vdW-DF2": 0.82, "RPBE": 1.39, "ωB97M-V": 0.79}, {"member": "LaF₃(0001)", "note": "[La with 2 C₂H₅] + Zn(C₂H₅)₂ → [La with 3 C₂H₅] + ZnF(C₂H₅). With 3 C₂H₅, a ligand is mainly bonded to a neighbouring La atom. By a learned potential, the surface with 3 C₂H₅ on its La atom and 3 F fewer is metastable by about 0.4 eV.", "r²SCAN+rVV10": 2.33, "HSE06-D3(BJ)": 2.22, "rev-vdW-DF2": 2.28, "RPBE": 2.66, "ωB97M-V": 2.36}, {"member": "ScF₃(100) at its fivefold site", "note": "[Sc with 2 C₂H₅] + Zn(C₂H₅)₂ → [Sc with 3 C₂H₅] + ZnF(C₂H₅). With 2 C₂H₅, a form with a ligand on a neighbouring atom may lie lower. With 3 C₂H₅, a form with a ligand on a neighbouring atom may lie lower. Its own record lists a doubt.", "r²SCAN+rVV10": 1.85, "HSE06-D3(BJ)": 1.97, "rev-vdW-DF2": 1.91, "RPBE": 2.48, "ωB97M-V": 1.94}, {"member": "SnF₄(001)", "note": "[Sn with 2 C₂H₅] + Zn(C₂H₅)₂ → [Sn with 3 C₂H₅] + ZnF(C₂H₅). With 3 C₂H₅, 1 C₂H₅ lies under the surface, and no way there was calculated. So that state's energy isn't that of binding on top. With 3 C₂H₅, a ligand is mainly bonded to a neighbouring Sn atom. By a learned potential, the surface with 3 C₂H₅ on its Sn atom and 3 F fewer is metastable by about 1.7 eV.", "r²SCAN+rVV10": 0.71, "HSE06-D3(BJ)": 0.27, "rev-vdW-DF2": -0.04, "ωB97M-V": 0.57}, {"member": "amorphous AlF₃", "note": "No reliable value was found."}, {"member": "amorphous AlOF", "note": "[Al with 2 C₂H₅] + Zn(C₂H₅)₂ → [Al with 3 C₂H₅] + ZnF(C₂H₅). It starts from a rebuilt surface, 0.21 eV below the prepared one in r²SCAN+rVV10, in which the Al atom has 4 F and 2 O as neighbours. An O and an F have also traded sites about 5 Å from that atom, which gives 0.05 eV of that gain. With 2 C₂H₅, 1 of the surface's own O has changed site. That state's energy includes this, on which the methods can differ much. With 3 C₂H₅, 1 of the surface's own O has changed site. That state's energy includes this, on which the methods can differ much. With 3 C₂H₅, the Al atom has moved 3.2 Å from its place in the rebuilt surface, and is already partly removed. By a learned potential, the surface with 3 C₂H₅ on its Al atom and 3 F fewer is metastable by about 1.7 eV. Its own record lists a doubt.", "r²SCAN+rVV10": 2.58, "HSE06-D3(BJ)": 2.3, "rev-vdW-DF2": 2.04, "RPBE": 1.28, "ωB97M-V": 2.51}, {"member": "amorphous Al₂O₃ with 7.2 F per nm²", "note": "[Al with 2 C₂H₅] + Zn(C₂H₅)₂ → [Al with 3 C₂H₅] + ZnF(C₂H₅). With 2 C₂H₅, the Al atom has moved 2.7 Å from its site. With 3 C₂H₅, the Al atom has moved 2.3 Å from its site. With 3 C₂H₅, a ligand is mainly bonded to a neighbouring Al atom. By a learned potential, the surface with 3 C₂H₅ on its Al atom and 3 F fewer is metastable by about 1.0 eV. The whole face can rebuild to a lower form. Its own record lists a doubt.", "HSE06-D3(BJ)": 1.51, "rev-vdW-DF2": 1.5, "ωB97M-V": 1.59}, {"member": "amorphous GaF₃", "note": "[Ga with 2 C₂H₅] + Zn(C₂H₅)₂ → [Ga with 3 C₂H₅] + ZnF(C₂H₅). With 2 C₂H₅, the Ga atom has moved 3.4 Å from its site, and is already partly removed. With 3 C₂H₅, the Ga atom has moved 2.3 Å from its site, and is already partly removed. With 3 C₂H₅, a ligand is mainly bonded to a neighbouring Ga atom. By a learned potential, the surface with 3 C₂H₅ on its Ga atom and 3 F fewer is metastable by about 0.6 eV. Its own record lists a doubt.", "HSE06-D3(BJ)": 0.27, "rev-vdW-DF2": 0.19, "RPBE": 0.11, "ωB97M-V": 0.47}, {"member": "amorphous HfF₄", "note": "[Hf with 2 C₂H₅] + Zn(C₂H₅)₂ → [Hf with 3 C₂H₅] + ZnF(C₂H₅). With 2 C₂H₅, a form with a ligand on a neighbouring atom may lie lower. With 3 C₂H₅, a form with a ligand on a neighbouring atom may lie lower. Its own record lists a doubt.", "HSE06-D3(BJ)": 1.69, "RPBE": 2.24, "ωB97M-V": 1.58}, {"member": "amorphous HfOF₂", "note": "[Hf with 2 C₂H₅] + Zn(C₂H₅)₂ → [Hf with 3 C₂H₅] + ZnF(C₂H₅). It starts from a rebuilt surface, 0.24 eV below the prepared one in r²SCAN+rVV10, in which the Hf atom has moved 2.1 Å and has 6 F and 1 O as neighbours. With 2 C₂H₅, a form with a ligand on a neighbouring atom may lie lower. With 2 C₂H₅, 1 of the surface's own F has gone to a new site, and that state's energy includes this, on which the methods can differ much. With 3 C₂H₅, a form with a ligand on a neighbouring atom may lie lower. With 3 C₂H₅, 1 of the surface's own F has gone to a new site, and that state's energy includes this, on which the methods can differ much. Its own record lists a doubt.", "r²SCAN+rVV10": 1.36, "HSE06-D3(BJ)": 1.29, "rev-vdW-DF2": 1.33, "ωB97M-V": 1.39}, {"member": "amorphous HfO₂ with 6.7 F per nm²", "note": "[Hf with 2 C₂H₅] + Zn(C₂H₅)₂ → [Hf with 3 C₂H₅] + ZnF(C₂H₅). It starts from a rebuilt surface, 0.21 eV below the prepared one in r²SCAN+rVV10, in which the Hf atom has 5 F and 1 O as neighbours. An O and an F beside that atom have traded sites. With 2 C₂H₅, 1 of the surface's own O has changed site. That state's energy includes this, on which the methods can differ much. With 3 C₂H₅, a ligand is mainly bonded to a neighbouring Hf atom. By a learned potential, the surface with 3 C₂H₅ on its Hf atom and 3 F fewer is metastable by about 0.5 eV. The whole face can rebuild to a lower form. Its own record lists a doubt.", "r²SCAN+rVV10": 1.41, "HSE06-D3(BJ)": 1.24, "rev-vdW-DF2": 1.4, "RPBE": 1.67, "ωB97M-V": 1.37}, {"member": "amorphous ZrF₄", "note": "[Zr with 2 C₂H₅] + Zn(C₂H₅)₂ → [Zr with 3 C₂H₅] + ZnF(C₂H₅). With 2 C₂H₅, a form with a ligand on a neighbouring atom may lie lower. With 3 C₂H₅, a form with a ligand on a neighbouring atom may lie lower. Its own record lists a doubt.", "r²SCAN+rVV10": 1.52, "HSE06-D3(BJ)": 1.51, "rev-vdW-DF2": 1.53, "RPBE": 2.16, "ωB97M-V": 1.59}, {"member": "fluorinated bixbyite In₂O₃(111), with 3.4 F per nm²", "note": "No reliable value was found."}, {"member": "fluorinated monoclinic HfO₂(-111), with 18.3 F per nm²", "note": "[Hf with 2 C₂H₅] + Zn(C₂H₅)₂ → [Hf with 3 C₂H₅] + ZnF(C₂H₅). It starts from a rebuilt surface, 1.19 eV below the prepared one in r²SCAN+rVV10, in which the Hf atom has already come out onto the surface, 6.3 Å from its site, and has 6 F as neighbours. An O and an F have also traded sites 8 Å from that atom, which gives 0.2 eV of that gain. With 2 C₂H₅, a form with a ligand on a neighbouring atom may lie lower. With 2 C₂H₅, 1 of the surface's own O has changed site. That state's energy includes this, on which the methods can differ much. With 2 C₂H₅, the Hf atom has moved 6.4 Å from its place in the rebuilt surface. With 3 C₂H₅, a form with a ligand on a neighbouring atom may lie lower. With 3 C₂H₅, 1 of the surface's own O has changed site. That state's energy includes this, on which the methods can differ much. With 3 C₂H₅, the Hf atom has moved 6.4 Å from its place in the rebuilt surface. The whole face can rebuild to a lower form. Its own record lists a doubt.", "r²SCAN+rVV10": 1.34, "HSE06-D3(BJ)": 1.22, "rev-vdW-DF2": 1.27, "ωB97M-V": 1.31}, {"member": "fluorinated monoclinic ZrO₂(-111), with 18.0 F per nm²", "note": "[Zr with 2 C₂H₅] + Zn(C₂H₅)₂ → [Zr with 3 C₂H₅] + ZnF(C₂H₅). It starts from a rebuilt surface, 0.85 eV below the prepared one in r²SCAN+rVV10, in which the Zr atom has already come out onto the surface, 6.4 Å from its site, and has 6 F as neighbours. An O and an F have also traded sites 8 Å from that atom, which gives 0.2 eV of that gain. With 2 C₂H₅, a form with a ligand on a neighbouring atom may lie lower. With 2 C₂H₅, 1 of the surface's own O has changed site. That state's energy includes this, on which the methods can differ much. With 2 C₂H₅, the Zr atom has moved 6.5 Å from its place in the rebuilt surface. With 3 C₂H₅, a form with a ligand on a neighbouring atom may lie lower. With 3 C₂H₅, 1 of the surface's own O has changed site. That state's energy includes this, on which the methods can differ much. With 3 C₂H₅, the Zr atom has moved 6.4 Å from its place in the rebuilt surface. The whole face can rebuild to a lower form. Its own record lists a doubt.", "r²SCAN+rVV10": 1.37, "HSE06-D3(BJ)": 1.25, "rev-vdW-DF2": 1.31, "ωB97M-V": 1.37}, {"member": "fluorinated rutile SnO₂(110), with 9.3 F per nm²", "note": "[Sn with 2 C₂H₅] + Zn(C₂H₅)₂ → [Sn with 3 C₂H₅] + ZnF(C₂H₅). With 2 C₂H₅, 2 of the surface's own O have changed site. That state's energy includes this, on which the methods can differ much. With 2 C₂H₅, the Sn atom has moved 2.8 Å from its site, and is already partly removed. With 3 C₂H₅, 2 of the surface's own O have changed site. That state's energy includes this, on which the methods can differ much. With 3 C₂H₅, the Sn atom has moved 5.2 Å from its site, and is already partly removed. By a learned potential, the surface with 2 C₂H₅ on its Sn atom and 2 F fewer is metastable by about 3.0 eV. Its own record lists a doubt.", "r²SCAN+rVV10": 0.7, "HSE06-D3(BJ)": 0.51, "rev-vdW-DF2": 0.46, "RPBE": 0.37, "ωB97M-V": 0.64}, {"member": "fluorinated α-Al₂O₃(0001), with 10.2 F per nm²", "note": "[Al with 2 C₂H₅] + Zn(C₂H₅)₂ → [Al with 3 C₂H₅] + ZnF(C₂H₅). It starts from a rebuilt surface, 0.97 eV below the prepared one in r²SCAN+rVV10, in which the Al atom has moved 5.5 Å and has 3 F and 3 O as neighbours. With 2 C₂H₅, the Al atom has moved 2.1 Å from its place in the rebuilt surface. With 3 C₂H₅, the Al atom has moved 2.2 Å from its place in the rebuilt surface. By a learned potential, the surface with 3 C₂H₅ on its Al atom and 3 F fewer is metastable by about 1.8 eV. Its own record lists a doubt.", "r²SCAN+rVV10": 1.18, "HSE06-D3(BJ)": 1.07, "rev-vdW-DF2": 1.1, "RPBE": 1.45, "ωB97M-V": 1.14}, {"member": "fluorinated α-Al₂O₃(0001), with 15.3 F per nm²", "note": "[Al with 2 C₂H₅] + Zn(C₂H₅)₂ → [Al with 3 C₂H₅] + ZnF(C₂H₅). With 3 C₂H₅, the Al atom has moved 3.6 Å from its site, and is already partly removed. Its own record lists a doubt.", "r²SCAN+rVV10": 2.0, "HSE06-D3(BJ)": 1.89, "rev-vdW-DF2": 1.48, "RPBE": 0.55, "ωB97M-V": 1.88}, {"member": "fluorinated β-Ga₂O₃(010), with 11.6 F per nm²", "note": "One of its states wasn't found as a sound minimum, though it may have one."}, {"member": "α-AlF₃(01-12) at its fivefold site", "note": "No reliable value was found."}, {"member": "α-AlF₃(01-12) at its sixfold site", "note": "No reliable value was found."}, {"member": "α-AlF₃(01-12) with one added AlF₃ unit", "note": "[Al with 2 C₂H₅] + Zn(C₂H₅)₂ → [Al with 3 C₂H₅] + ZnF(C₂H₅). With 2 C₂H₅, the Al atom has moved 2.3 Å from its site. With 3 C₂H₅, the Al atom has moved 2.3 Å from its site, and is already partly removed. By DFT, the surface with 3 C₂H₅ on its Al atom and 3 F fewer is metastable by about 0.8 eV.", "r²SCAN+rVV10": 1.72, "HSE06-D3(BJ)": 1.61, "rev-vdW-DF2": 1.58, "RPBE": 1.78, "ωB97M-V": 1.69}, {"member": "α-AlF₃(11-20)", "note": "[Al with 2 C₂H₅] + Zn(C₂H₅)₂ → [Al with 3 C₂H₅] + ZnF(C₂H₅). By a learned potential, the surface with 3 C₂H₅ on its Al atom and 3 F fewer is metastable by about 1.8 eV.", "r²SCAN+rVV10": 1.39, "HSE06-D3(BJ)": 1.34, "rev-vdW-DF2": 1.31, "RPBE": 1.56, "ωB97M-V": 1.36}, {"member": "β-ZrF₄(-111)", "note": "[Zr with 2 C₂H₅] + Zn(C₂H₅)₂ → [Zr with 3 C₂H₅] + ZnF(C₂H₅). With 2 C₂H₅, a form with a ligand on a neighbouring atom may lie lower. With 3 C₂H₅, a form with a ligand on a neighbouring atom may lie lower.", "r²SCAN+rVV10": 1.62, "ωB97M-V": 1.61}, {"member": "β-ZrF₄(100)", "note": "[Zr with 2 C₂H₅] + Zn(C₂H₅)₂ → [Zr with 3 C₂H₅] + ZnF(C₂H₅). With 2 C₂H₅, a form with a ligand on a neighbouring atom may lie lower. With 3 C₂H₅, a form with a ligand on a neighbouring atom may lie lower.", "HSE06-D3(BJ)": 1.85, "rev-vdW-DF2": 1.86, "ωB97M-V": 1.94}, {"member": "β-ZrF₄(100) with one added ZrF₄ unit", "note": "[Zr with 2 C₂H₅] + Zn(C₂H₅)₂ → [Zr with 3 C₂H₅] + ZnF(C₂H₅). It starts from a rebuilt surface, 0.06 eV below the prepared one in r²SCAN+rVV10, in which the Zr atom has 6 F as neighbours. HSE06-D3(BJ), rev-vdW-DF2 and above all RPBE put the prepared surface below the rebuilt one, which shifts their values wherever only one side is rebuilt. With 2 C₂H₅, a form with a ligand on a neighbouring atom may lie lower. With 3 C₂H₅, a form with a ligand on a neighbouring atom may lie lower. With 3 C₂H₅, a ligand is mainly bonded to a neighbouring Zr atom.", "r²SCAN+rVV10": 1.36, "HSE06-D3(BJ)": 1.25, "rev-vdW-DF2": 1.31, "ωB97M-V": 1.4}]}, {"quantity": "the energy of the whole removal from this site by that reagent, in eV", "methods_and_checks": ["A model of a step in thermal atomic layer etching. Materials and reagents are varied systematically, so this pair needn't be a known or workable etch. Each value is the energy of its equation's right side less the left, so a large positive one is a very unfavourable step. What isn't in square brackets is a gas. Each gas is the one written molecule, though some would condense or form dimers, as those of Al and Ga do strongly. Plane-wave PAW DFT, with no zero-point terms. Learned potentials proposed the structures, r²SCAN+rVV10 converged them, and any other method is a single point on those. RPBE has no dispersion term, so can put a state that dispersion binds, as it does a large adsorbed molecule, far too high. This sort missed our check against the temperatures at which chlorosilanes and TiCl₄ begin to etch fluoride powders, which tests only an order. Over 17 cases, the energy of an atom's whole removal from one flat face in r²SCAN+rVV10 put 28 of 38 like pairs (74%) in the measured order, where the mark was 75% and chance gives 50%. Those cases rest on seven slabs, and no other ligand or sort of surface was tested. With two or more ligands on the atom, one search alone can miss a far lower form. "], "members": [{"member": "GaF₃(01-12) at its fivefold site", "note": "[surface] + 3 Zn(C₂H₅)₂ → [vacancy] + Ga(C₂H₅)₃ + 3 ZnF(C₂H₅). In r²SCAN+rVV10 the vacancy can heal by 1.1 eV.", "r²SCAN+rVV10": 4.0, "HSE06-D3(BJ)": 3.47, "rev-vdW-DF2": 2.92, "RPBE": 1.6, "ωB97M-V": 3.76}, {"member": "GaF₃(01-12) at its sixfold site", "note": "[surface] + 3 Zn(C₂H₅)₂ → [vacancy] + Ga(C₂H₅)₃ + 3 ZnF(C₂H₅). In r²SCAN+rVV10 the vacancy can heal by 1.0 eV.", "r²SCAN+rVV10": 3.91, "HSE06-D3(BJ)": 3.35, "rev-vdW-DF2": 2.81, "RPBE": 1.37, "ωB97M-V": 3.6}, {"member": "GaF₃(01-12) with one added GaF₃ unit", "note": "[surface] + 3 Zn(C₂H₅)₂ → [vacancy] + Ga(C₂H₅)₃ + 3 ZnF(C₂H₅).", "r²SCAN+rVV10": 2.25, "HSE06-D3(BJ)": 1.72, "rev-vdW-DF2": 1.34, "RPBE": 0.26}, {"member": "HfF₄(-111)", "note": "[surface] + 3 Zn(C₂H₅)₂ → [vacancy] + HfF(C₂H₅)₃ + 3 ZnF(C₂H₅). This slab ends otherwise than ZrF₄'s of the same face, with two terminal F on the site for one, so their difference isn't the element's.", "r²SCAN+rVV10": 6.47, "HSE06-D3(BJ)": 6.28, "rev-vdW-DF2": 5.83, "RPBE": 4.79, "ωB97M-V": 6.48}, {"member": "HfF₄(100)", "note": "[surface] + 3 Zn(C₂H₅)₂ → [vacancy] + HfF(C₂H₅)₃ + 3 ZnF(C₂H₅).", "r²SCAN+rVV10": 7.16, "HSE06-D3(BJ)": 6.71, "rev-vdW-DF2": 6.18, "RPBE": 4.43, "ωB97M-V": 7.22}, {"member": "HfF₄(100) with one added HfF₄ unit", "note": "[surface] + 3 Zn(C₂H₅)₂ → [vacancy] + HfF(C₂H₅)₃ + 3 ZnF(C₂H₅). It starts from a rebuilt surface, 0.09 eV below the prepared one in r²SCAN+rVV10, in which the Hf atom has 6 F as neighbours. HSE06-D3(BJ), rev-vdW-DF2 and above all RPBE put the prepared surface below the rebuilt one, which shifts their values wherever only one side is rebuilt.", "r²SCAN+rVV10": 5.72, "HSE06-D3(BJ)": 5.09, "rev-vdW-DF2": 4.75, "ωB97M-V": 5.8}, {"member": "InF₃(01-12)", "note": "[surface] + 3 Zn(C₂H₅)₂ → [vacancy] + In(C₂H₅)₃ + 3 ZnF(C₂H₅).", "HSE06-D3(BJ)": 3.29, "rev-vdW-DF2": 2.77, "RPBE": 1.59, "ωB97M-V": 3.59}, {"member": "LaF₃(0001)", "note": "[surface] + 3 Zn(C₂H₅)₂ → [vacancy] + La(C₂H₅)₃ + 3 ZnF(C₂H₅).", "r²SCAN+rVV10": 10.69, "HSE06-D3(BJ)": 10.26, "rev-vdW-DF2": 9.78, "RPBE": 7.67, "ωB97M-V": 11.08}, {"member": "ScF₃(100) at its fivefold site", "note": "[surface] + 3 Zn(C₂H₅)₂ → [vacancy] + Sc(C₂H₅)₃ + 3 ZnF(C₂H₅). In r²SCAN+rVV10 the vacancy can heal by 0.5 eV. Its own record lists a doubt.", "r²SCAN+rVV10": 9.07, "HSE06-D3(BJ)": 9.64, "rev-vdW-DF2": 8.84, "RPBE": 8.85, "ωB97M-V": 9.27}, {"member": "SnF₄(001)", "note": "[surface] + 3 Zn(C₂H₅)₂ → [vacancy] + SnF(C₂H₅)₃ + 3 ZnF(C₂H₅).", "HSE06-D3(BJ)": 2.19, "rev-vdW-DF2": 1.44, "RPBE": -0.13, "ωB97M-V": 2.47}, {"member": "amorphous AlF₃", "note": "[surface] + 3 Zn(C₂H₅)₂ → [vacancy] + Al(C₂H₅)₃ + 3 ZnF(C₂H₅). Its own record lists a doubt.", "r²SCAN+rVV10": 6.7, "HSE06-D3(BJ)": 6.15, "rev-vdW-DF2": 5.88, "RPBE": 4.58, "ωB97M-V": 6.49}, {"member": "amorphous AlOF", "note": "[surface] + 3 Zn(C₂H₅)₂ → [vacancy] + Al(C₂H₅)₃ + 3 ZnF(C₂H₅). It starts from a rebuilt surface, 0.21 eV below the prepared one in r²SCAN+rVV10, in which the Al atom has 4 F and 2 O as neighbours. An O and an F have also traded sites about 5 Å from that atom, which gives 0.05 eV of that gain. Around the vacancy, 1 of the surface's own O has changed site. That state's energy includes this, on which the methods can differ much. In r²SCAN+rVV10 the vacancy can heal by 0.8 eV. Its own record lists a doubt.", "r²SCAN+rVV10": 7.88, "HSE06-D3(BJ)": 7.46, "rev-vdW-DF2": 6.78, "RPBE": 4.94, "ωB97M-V": 7.7}, {"member": "amorphous Al₂O₃ with 7.2 F per nm²", "note": "[surface] + 3 Zn(C₂H₅)₂ → [vacancy] + Al(C₂H₅)₃ + 3 ZnF(C₂H₅). The whole face can rebuild to a lower form. Its own record lists a doubt.", "r²SCAN+rVV10": 5.63, "HSE06-D3(BJ)": 5.43, "rev-vdW-DF2": 4.95, "RPBE": 3.9, "ωB97M-V": 5.45}, {"member": "amorphous GaF₃", "note": "[surface] + 3 Zn(C₂H₅)₂ → [vacancy] + Ga(C₂H₅)₃ + 3 ZnF(C₂H₅). In r²SCAN+rVV10 the vacancy can heal by 0.1 eV. Its own record lists a doubt.", "r²SCAN+rVV10": 2.35, "rev-vdW-DF2": 1.64, "RPBE": 1.0, "ωB97M-V": 2.2}, {"member": "amorphous HfF₄", "note": "[surface] + 3 Zn(C₂H₅)₂ → [vacancy] + HfF(C₂H₅)₃ + 3 ZnF(C₂H₅). Its own record lists a doubt.", "r²SCAN+rVV10": 6.51, "HSE06-D3(BJ)": 6.21, "rev-vdW-DF2": 5.71, "RPBE": 4.34, "ωB97M-V": 6.59}, {"member": "amorphous HfOF₂", "note": "[surface] + 3 Zn(C₂H₅)₂ → [vacancy] + HfF(C₂H₅)₃ + 3 ZnF(C₂H₅). It starts from a rebuilt surface, 0.24 eV below the prepared one in r²SCAN+rVV10, in which the Hf atom has moved 2.1 Å and has 6 F and 1 O as neighbours. Its own record lists a doubt.", "r²SCAN+rVV10": 6.7, "HSE06-D3(BJ)": 6.13, "rev-vdW-DF2": 5.73, "ωB97M-V": 6.82}, {"member": "amorphous HfO₂ with 6.7 F per nm²", "note": "[surface] + 3 Zn(C₂H₅)₂ → [vacancy] + HfF(C₂H₅)₃ + 3 ZnF(C₂H₅). It starts from a rebuilt surface, 0.21 eV below the prepared one in r²SCAN+rVV10, in which the Hf atom has 5 F and 1 O as neighbours. An O and an F beside that atom have traded sites. Around the vacancy, 1 of the surface's own O has changed site. That state's energy includes this, on which the methods can differ much. The whole face can rebuild to a lower form. Its own record lists a doubt.", "r²SCAN+rVV10": 8.04, "HSE06-D3(BJ)": 7.75, "rev-vdW-DF2": 7.12, "RPBE": 5.6, "ωB97M-V": 8.19}, {"member": "amorphous ZrF₄", "note": "[surface] + 3 Zn(C₂H₅)₂ → [vacancy] + ZrF(C₂H₅)₃ + 3 ZnF(C₂H₅). Its own record lists a doubt.", "r²SCAN+rVV10": 6.62, "HSE06-D3(BJ)": 6.36, "rev-vdW-DF2": 6.05, "ωB97M-V": 6.71}, {"member": "fluorinated bixbyite In₂O₃(111), with 3.4 F per nm²", "note": "[surface] + 3 Zn(C₂H₅)₂ → [vacancy] + In(C₂H₅)₃ + 3 ZnF(C₂H₅).", "r²SCAN+rVV10": 5.64, "HSE06-D3(BJ)": 5.05, "rev-vdW-DF2": 4.46, "RPBE": 2.98, "ωB97M-V": 5.59}, {"member": "fluorinated monoclinic HfO₂(-111), with 18.3 F per nm²", "note": "[surface] + 3 Zn(C₂H₅)₂ → [vacancy] + HfF(C₂H₅)₃ + 3 ZnF(C₂H₅). It starts from a rebuilt surface, 1.19 eV below the prepared one in r²SCAN+rVV10, in which the Hf atom has already come out onto the surface, 6.3 Å from its site, and has 6 F as neighbours. An O and an F have also traded sites 8 Å from that atom, which gives 0.2 eV of that gain. The whole face can rebuild to a lower form. Its own record lists a doubt.", "r²SCAN+rVV10": 6.29, "HSE06-D3(BJ)": 6.07, "rev-vdW-DF2": 5.67, "RPBE": 4.65, "ωB97M-V": 6.4}, {"member": "fluorinated monoclinic ZrO₂(-111), with 18.0 F per nm²", "note": "[surface] + 3 Zn(C₂H₅)₂ → [vacancy] + ZrF(C₂H₅)₃ + 3 ZnF(C₂H₅). It starts from a rebuilt surface, 0.85 eV below the prepared one in r²SCAN+rVV10, in which the Zr atom has already come out onto the surface, 6.4 Å from its site, and has 6 F as neighbours. An O and an F have also traded sites 8 Å from that atom, which gives 0.2 eV of that gain. The whole face can rebuild to a lower form. Its own record lists a doubt.", "r²SCAN+rVV10": 6.3, "HSE06-D3(BJ)": 6.09, "rev-vdW-DF2": 5.75, "RPBE": 4.72, "ωB97M-V": 6.44}, {"member": "fluorinated rutile SnO₂(110), with 9.3 F per nm²", "note": "[surface] + 3 Zn(C₂H₅)₂ → [vacancy] + SnF(C₂H₅)₃ + 3 ZnF(C₂H₅). Its own record lists a doubt.", "r²SCAN+rVV10": 4.23, "HSE06-D3(BJ)": 3.88, "rev-vdW-DF2": 2.86, "RPBE": 1.07, "ωB97M-V": 4.16}, {"member": "fluorinated α-Al₂O₃(0001), with 10.2 F per nm²", "note": "[surface] + 3 Zn(C₂H₅)₂ → [vacancy] + Al(C₂H₅)₃ + 3 ZnF(C₂H₅). It starts from a rebuilt surface, 0.97 eV below the prepared one in r²SCAN+rVV10, in which the Al atom has moved 5.5 Å and has 3 F and 3 O as neighbours. Its own record lists a doubt.", "r²SCAN+rVV10": 6.77, "HSE06-D3(BJ)": 6.51, "rev-vdW-DF2": 6.08, "RPBE": 5.01, "ωB97M-V": 6.59}, {"member": "fluorinated α-Al₂O₃(0001), with 15.3 F per nm²", "note": "[surface] + 3 Zn(C₂H₅)₂ → [vacancy] + Al(C₂H₅)₃ + 3 ZnF(C₂H₅). Its own record lists a doubt.", "r²SCAN+rVV10": 7.17, "HSE06-D3(BJ)": 6.82, "rev-vdW-DF2": 6.2, "RPBE": 4.59, "ωB97M-V": 6.96}, {"member": "fluorinated β-Ga₂O₃(010), with 11.6 F per nm²", "note": "[surface] + 3 Zn(C₂H₅)₂ → [vacancy] + Ga(C₂H₅)₃ + 3 ZnF(C₂H₅). In r²SCAN+rVV10 the vacancy can heal by 1.2 eV. The whole face can rebuild to a lower form.", "r²SCAN+rVV10": 4.22, "HSE06-D3(BJ)": 3.59, "rev-vdW-DF2": 3.17, "RPBE": 1.52, "ωB97M-V": 4.12}, {"member": "α-AlF₃(01-12) at its fivefold site", "note": "[surface] + 3 Zn(C₂H₅)₂ → [vacancy] + Al(C₂H₅)₃ + 3 ZnF(C₂H₅). In r²SCAN+rVV10 the vacancy can heal by 0.7 eV.", "r²SCAN+rVV10": 8.01, "HSE06-D3(BJ)": 7.45, "rev-vdW-DF2": 6.95, "RPBE": 5.38, "ωB97M-V": 7.76}, {"member": "α-AlF₃(01-12) at its sixfold site", "note": "[surface] + 3 Zn(C₂H₅)₂ → [vacancy] + Al(C₂H₅)₃ + 3 ZnF(C₂H₅). In r²SCAN+rVV10 the vacancy can heal by 0.8 eV.", "r²SCAN+rVV10": 8.07, "HSE06-D3(BJ)": 7.52, "rev-vdW-DF2": 7.0, "RPBE": 5.47, "ωB97M-V": 7.82}, {"member": "α-AlF₃(01-12) with one added AlF₃ unit", "note": "[surface] + 3 Zn(C₂H₅)₂ → [vacancy] + Al(C₂H₅)₃ + 3 ZnF(C₂H₅).", "r²SCAN+rVV10": 5.82, "HSE06-D3(BJ)": 5.41, "rev-vdW-DF2": 5.04, "RPBE": 3.96, "ωB97M-V": 5.61}, {"member": "α-AlF₃(11-20)", "note": "[surface] + 3 Zn(C₂H₅)₂ → [vacancy] + Al(C₂H₅)₃ + 3 ZnF(C₂H₅). In r²SCAN+rVV10 the vacancy can heal by 0.9 eV.", "r²SCAN+rVV10": 6.59, "HSE06-D3(BJ)": 6.13, "rev-vdW-DF2": 5.71, "RPBE": 4.38, "ωB97M-V": 6.35}, {"member": "β-ZrF₄(-111)", "note": "[surface] + 3 Zn(C₂H₅)₂ → [vacancy] + ZrF(C₂H₅)₃ + 3 ZnF(C₂H₅).", "r²SCAN+rVV10": 6.39, "HSE06-D3(BJ)": 6.04, "rev-vdW-DF2": 5.68, "RPBE": 4.35, "ωB97M-V": 6.48}, {"member": "β-ZrF₄(100)", "note": "[surface] + 3 Zn(C₂H₅)₂ → [vacancy] + ZrF(C₂H₅)₃ + 3 ZnF(C₂H₅).", "r²SCAN+rVV10": 7.09, "HSE06-D3(BJ)": 6.73, "rev-vdW-DF2": 6.22, "RPBE": 4.48, "ωB97M-V": 7.22}, {"member": "β-ZrF₄(100) with one added ZrF₄ unit", "note": "[surface] + 3 Zn(C₂H₅)₂ → [vacancy] + ZrF(C₂H₅)₃ + 3 ZnF(C₂H₅). It starts from a rebuilt surface, 0.06 eV below the prepared one in r²SCAN+rVV10, in which the Zr atom has 6 F as neighbours. HSE06-D3(BJ), rev-vdW-DF2 and above all RPBE put the prepared surface below the rebuilt one, which shifts their values wherever only one side is rebuilt.", "r²SCAN+rVV10": 5.74, "HSE06-D3(BJ)": 5.16, "rev-vdW-DF2": 4.87, "ωB97M-V": 5.85}]}]}